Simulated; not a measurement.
{"series": "Single H atoms in oxygen vacancies in amorphous oxides with In:M:Zn = 3:1:2", "what_changes": "the cation M, with the O that keeps every cation fully oxidised, and the cells' size and rate of cooling where the members' names differ in them. Size alone can do as much as a cation, since In-rich cells of 60 metal atoms quenched 2 to 3% denser than those of 72. Films of In, Ga and Zn alone, but for In₂O₃ in its smaller cells, were quenched by another version of the learned potential", "about": "These values are gathered from the members' own records, and the series may have further members that aren't given here. A pair of members is compared in the methods that have both. The methods disagree on it if two put it in opposite orders, each by more than any stated margin, and it's otherwise too close to tell if one is within that margin. Signs are counted likewise. A percentage is null where the mean size is within the margin. Agreement between methods doesn't show that they're right.", "quantities": [{"quantity": "the share of sites that aren't at charge +1 with the Fermi level at the conduction edge, before any hop, in %", "methods_and_checks": [{"for": ["In:Mg:Zn = 3:1:2, in cells of 162 atoms, cooled at 30 K/ps", "In:Al:Zn = 3:1:2, in cells of 154 atoms, cooled at 30 K/ps", "In:Si:Zn = 3:1:2, in cells of 145 atoms, cooled at 30 K/ps", "In:Sn:Zn = 3:1:2, in cells of 145 atoms, cooled at 30 K/ps", "In:Hf:Zn = 3:1:2, in cells of 145 atoms, cooled at 30 K/ps"], "about": "Plane-wave PAW DFT, in periodic amorphous cells of 52 to 72 metal atoms that a learned potential quenched and r²SCAN relaxed. r²SCAN found the structures, and the hybrids are single points there. DD-PBE0 has 1/ε∞ of exact exchange, and HISS is a double range-separated hybrid. \"HSE06, relaxed\" is no single point, but has each structure converged again in HSE06. At each charge DFT relaxed starting structures about the site, and for a full shell that stayed there a learned potential proposed more. The lowest form at the site was taken, which needn't be the lowest in the cell. Where hops were searched, it then settled, step by step, into any lower minimum that it reaches with its electrons kept, either over less than 0.2 eV or, if that minimum is no hop away, by a way no higher than its lowest hop. Values are for the settled form unless they say otherwise. Only forms with the H on metal were searched, and a hydroxyl beside trapped electrons may lie lower, as one did by 1.1 eV in r²SCAN in a cell of amorphous SnO₂. Further electrons count as the defect's if a metal within 4.2 Å of the H has a good share of them, so their trap may be a new bond beside it. Some starts at −1 moved metals, an O or the H by 1 to 3 Å to make room for one, and how fast such a form arises is unknown. The learned potential followed up only the first round of those starts, and only where that gave a new or lower form. A formation energy has the Fermi level at the conduction edge, counts O from ½O₂ and H from ½H₂ at rest, and has Kumagai and Oba's correction for a charge's images. A level (q/q′) is the Fermi level at which those charges tie. Levels are counted from the same method's conduction edge in the perfect cell, with its atoms at rest, so a negative one is in the gap and a positive one in the band. A site that traps nothing in r²SCAN counts as a donor in the hybrids too, in which no search was made. A random sample of defects was repeated, across some tens of amorphous oxides of In or Sn with various other cations. From each method's conduction edge, 136 levels lay on average 0.53 eV higher in r²SCAN than in the RPA with G₀W₀'s edge, and 0.38 higher in HSE06 (20 and 14% of G₀W₀'s gap). DD-PBE0's and HISS's differed from the RPA's by 2 and 4% of it (root mean squares), though their gaps are 19 and 23% wider. None of those was a one-electron level, or that of a hydroxyl's own search. Shallow forms may ionise in a larger cell. Nothing that this method gives for defects in this film has been checked against measurements. Against six measured amorphous oxides with Sn or Mg, HSE06's gaps were on average 31% too narrow, and HISS's and DD-PBE0's 12 and 15% off (root mean squares). What follows is of the same method in oxides of In, Ga and Zn alone. We found no measured thermodynamic level or formation energy of this defect in an amorphous film, so those and their trends with composition are unchecked. In crystalline ZnO, r²SCAN makes H on an O site a shallow donor, as is observed. Five of hydrogen's harmonic wavenumbers in crystalline ZnO and In₂O₃ were 5.3% from measured ones in r²SCAN (root mean square, with the stretches' anharmonicity taken out), which just misses our bar of 5%. This defect's two were 8% low and 5% high. HSE06's gap of amorphous InGaZnO₄ is 21% under measured ones, and DD-PBE0's and HISS's are 8 to 9% over."}, {"for": ["In:Ga:Zn = 3:1:2, in cells of 168 atoms, cooled at 10 K/ps"], "about": "Plane-wave PAW DFT, in periodic amorphous cells of about 72 metal atoms that a learned potential quenched and r²SCAN relaxed. r²SCAN found the structures, and the hybrids are single points there. DD-PBE0 has 1/ε∞ of exact exchange, and HISS is a double range-separated hybrid. \"HSE06, relaxed\" is no single point, but has each structure converged again in HSE06. At each charge DFT relaxed starting structures about the site, and for a full shell that stayed there a learned potential proposed more. The lowest form at the site was taken, which needn't be the lowest in the cell. Where hops were searched, it then settled, step by step, into any lower minimum that it reaches with its electrons kept, either over less than 0.2 eV or, if that minimum is no hop away, by a way no higher than its lowest hop. Values are for the settled form unless they say otherwise. Only forms with the H on metal were searched, and a hydroxyl beside trapped electrons may lie lower. Further electrons count as the defect's if a metal within 4.2 Å of the H has a good share of them, so their trap may be a new bond beside it. Some starts at −1 moved metals or an O by 1 to 3 Å to make room for one, and how fast such a form arises is unknown. The learned potential followed up only the first round of those starts, and only where that gave a new or lower form. A formation energy has the Fermi level at the conduction edge, counts O from ½O₂ and H from ½H₂ at rest, and has Kumagai and Oba's correction for a charge's images. A level (q/q′) is the Fermi level at which those charges tie. Levels are counted from the same method's conduction edge in the perfect cell, with its atoms at rest, so a negative one is in the gap and a positive one in the band. A site that traps nothing in r²SCAN counts as a donor in the hybrids too, in which no search was made. From each method's conduction edge, 29 levels lay on average 0.57 eV higher in r²SCAN than in the RPA with G₀W₀'s edge, and 0.40 higher in HSE06 (19 and 14% of G₀W₀'s gap). DD-PBE0's and HISS's differed from the RPA's by 2 and 5% of it (root mean squares), though their gaps are 17% wider. In a larger sample r²SCAN's offset from the RPA was about 60% greater in Ga₂O₃ than in In-rich films, and HSE06's 35% (from seven and eight levels), so both probably understate a fall in levels with Ga. Shallow forms may ionise in a larger cell, and are commonest in films with little Ga. We found no measured thermodynamic level or formation energy of this defect in an amorphous film, so those and their trends with composition are unchecked. In crystalline ZnO, r²SCAN makes H on an O site a shallow donor, as is observed. Five of hydrogen's harmonic wavenumbers in crystalline ZnO and In₂O₃ were 5.3% from measured ones in r²SCAN (root mean square, with the stretches' anharmonicity taken out), which just misses our bar of 5%. This defect's two were 8% low and 5% high. HSE06's gap of amorphous InGaZnO₄ is 21% under measured ones, and DD-PBE0's and HISS's are 8 to 9% over."}, {"for": ["In:W:Zn = 3:1:2, in cells of 155 atoms, cooled at 30 K/ps"], "about": "Plane-wave PAW DFT, in periodic amorphous cells of 52 to 72 metal atoms that a learned potential quenched and r²SCAN relaxed. r²SCAN found the structures, and the hybrids are single points there. DD-PBE0 has 1/ε∞ of exact exchange, and HISS is a double range-separated hybrid. \"HSE06, relaxed\" is no single point, but has each structure converged again in HSE06. At each charge DFT relaxed starting structures about the site, and for a full shell that stayed there a learned potential proposed more. The lowest form at the site was taken, which needn't be the lowest in the cell. Where hops were searched, it then settled, step by step, into any lower minimum that it reaches with its electrons kept, either over less than 0.2 eV or, if that minimum is no hop away, by a way no higher than its lowest hop. Values are for the settled form unless they say otherwise. No search was made for single electrons on one or two W ions, which r²SCAN may not hold. Only forms with the H on metal were searched, and a hydroxyl beside trapped electrons may lie lower, as one did by 1.1 eV in r²SCAN in a cell of amorphous SnO₂. Further electrons count as the defect's if a metal within 4.2 Å of the H has a good share of them, so their trap may be a new bond beside it. Some starts at −1 moved metals, an O or the H by 1 to 3 Å to make room for one, and how fast such a form arises is unknown. The learned potential followed up only the first round of those starts, and only where that gave a new or lower form. A formation energy has the Fermi level at the conduction edge, counts O from ½O₂ and H from ½H₂ at rest, and has Kumagai and Oba's correction for a charge's images. A level (q/q′) is the Fermi level at which those charges tie. Levels are counted from the same method's conduction edge in the perfect cell, with its atoms at rest, so a negative one is in the gap and a positive one in the band. A site that traps nothing in r²SCAN counts as a donor in the hybrids too, in which no search was made. A random sample of defects was repeated, across some tens of amorphous oxides of In or Sn with various other cations. From each method's conduction edge, 136 levels lay on average 0.53 eV higher in r²SCAN than in the RPA with G₀W₀'s edge, and 0.38 higher in HSE06 (20 and 14% of G₀W₀'s gap). DD-PBE0's and HISS's differed from the RPA's by 2 and 4% of it (root mean squares), though their gaps are 19 and 23% wider. None of those was a one-electron level, or that of a hydroxyl's own search. Shallow forms may ionise in a larger cell. Nothing that this method gives for defects in this film has been checked against measurements. Against six measured amorphous oxides with Sn or Mg, HSE06's gaps were on average 31% too narrow, and HISS's and DD-PBE0's 12 and 15% off (root mean squares). What follows is of the same method in oxides of In, Ga and Zn alone. We found no measured thermodynamic level or formation energy of this defect in an amorphous film, so those and their trends with composition are unchecked. In crystalline ZnO, r²SCAN makes H on an O site a shallow donor, as is observed. Five of hydrogen's harmonic wavenumbers in crystalline ZnO and In₂O₃ were 5.3% from measured ones in r²SCAN (root mean square, with the stretches' anharmonicity taken out), which just misses our bar of 5%. This defect's two were 8% low and 5% high. HSE06's gap of amorphous InGaZnO₄ is 21% under measured ones, and DD-PBE0's and HISS's are 8 to 9% over."}], "members": [{"member": "In:Mg:Zn = 3:1:2, in cells of 162 atoms, cooled at 30 K/ps", "note": "Of 6 sites.", "r²SCAN": 0.0, "HSE06": 0.0, "DD-PBE0": 17.0, "HISS": 17.0}, {"member": "In:Al:Zn = 3:1:2, in cells of 154 atoms, cooled at 30 K/ps", "note": "Of 12 sites.", "r²SCAN": 0.0, "HSE06": 0.0, "DD-PBE0": 0.0, "HISS": 0.0}, {"member": "In:Ga:Zn = 3:1:2, in cells of 168 atoms, cooled at 10 K/ps", "note": "Of 21 sites.", "r²SCAN": 0.0, "HSE06": 0.0, "DD-PBE0": 0.0, "HISS": 0.0}, {"member": "In:Si:Zn = 3:1:2, in cells of 145 atoms, cooled at 30 K/ps", "note": "Of 12 sites.", "r²SCAN": 0.0, "HSE06": 0.0, "DD-PBE0": 17.0, "HISS": 8.0}, {"member": "In:Sn:Zn = 3:1:2, in cells of 145 atoms, cooled at 30 K/ps", "note": "Of 12 sites.", "r²SCAN": 0.0, "HSE06": 0.0, "DD-PBE0": 0.0, "HISS": 0.0}, {"member": "In:Hf:Zn = 3:1:2, in cells of 145 atoms, cooled at 30 K/ps", "note": "Of 12 sites.", "r²SCAN": 0.0, "HSE06": 0.0, "DD-PBE0": 42.0, "HISS": 42.0}, {"member": "In:W:Zn = 3:1:2, in cells of 155 atoms, cooled at 30 K/ps", "note": "Of 12 sites.", "r²SCAN": 8.0, "HSE06": 42.0, "DD-PBE0": 100.0, "HISS": 83.0}], "agreement": {"margin": 29.0, "all methods": {"on_each_member's_sign": {"agree": 0, "disagree": 0, "too_close_to_tell": 7}, "on_each_pair's_order": {"agree": 0, "disagree": 0, "too_close_to_tell": 21}}, "HSE06 against r²SCAN": {"on_each_member's_sign": {"agree": 0, "disagree": 0, "too_close_to_tell": 7}, "on_each_pair's_order": {"agree": 0, "disagree": 0, "too_close_to_tell": 21}, "mean_difference": 4.86, "mean_absolute_difference_as_percent_of_the_mean_size": null, "mean_absolute_difference_in_changes_between_members_as_percent_of_their_mean_size": null}, "DD-PBE0 against r²SCAN": {"on_each_member's_sign": {"agree": 0, "disagree": 0, "too_close_to_tell": 7}, "on_each_pair's_order": {"agree": 0, "disagree": 0, "too_close_to_tell": 21}, "mean_difference": 24.0, "mean_absolute_difference_as_percent_of_the_mean_size": null, "mean_absolute_difference_in_changes_between_members_as_percent_of_their_mean_size": null}, "HISS against r²SCAN": {"on_each_member's_sign": {"agree": 0, "disagree": 0, "too_close_to_tell": 7}, "on_each_pair's_order": {"agree": 0, "disagree": 0, "too_close_to_tell": 21}, "mean_difference": 20.3, "mean_absolute_difference_as_percent_of_the_mean_size": null, "mean_absolute_difference_in_changes_between_members_as_percent_of_their_mean_size": null}}}, {"quantity": "the mean over sites of the level (+1/−1) from the conduction edge, in eV", "methods_and_checks": [{"for": ["In:Mg:Zn = 3:1:2, in cells of 162 atoms, cooled at 30 K/ps", "In:Al:Zn = 3:1:2, in cells of 154 atoms, cooled at 30 K/ps", "In:Si:Zn = 3:1:2, in cells of 145 atoms, cooled at 30 K/ps", "In:Sn:Zn = 3:1:2, in cells of 145 atoms, cooled at 30 K/ps", "In:Hf:Zn = 3:1:2, in cells of 145 atoms, cooled at 30 K/ps"], "about": "Plane-wave PAW DFT, in periodic amorphous cells of 52 to 72 metal atoms that a learned potential quenched and r²SCAN relaxed. r²SCAN found the structures, and the hybrids are single points there. DD-PBE0 has 1/ε∞ of exact exchange, and HISS is a double range-separated hybrid. \"HSE06, relaxed\" is no single point, but has each structure converged again in HSE06. At each charge DFT relaxed starting structures about the site, and for a full shell that stayed there a learned potential proposed more. The lowest form at the site was taken, which needn't be the lowest in the cell. Where hops were searched, it then settled, step by step, into any lower minimum that it reaches with its electrons kept, either over less than 0.2 eV or, if that minimum is no hop away, by a way no higher than its lowest hop. Values are for the settled form unless they say otherwise. Only forms with the H on metal were searched, and a hydroxyl beside trapped electrons may lie lower, as one did by 1.1 eV in r²SCAN in a cell of amorphous SnO₂. Further electrons count as the defect's if a metal within 4.2 Å of the H has a good share of them, so their trap may be a new bond beside it. Some starts at −1 moved metals, an O or the H by 1 to 3 Å to make room for one, and how fast such a form arises is unknown. The learned potential followed up only the first round of those starts, and only where that gave a new or lower form. A formation energy has the Fermi level at the conduction edge, counts O from ½O₂ and H from ½H₂ at rest, and has Kumagai and Oba's correction for a charge's images. A level (q/q′) is the Fermi level at which those charges tie. Levels are counted from the same method's conduction edge in the perfect cell, with its atoms at rest, so a negative one is in the gap and a positive one in the band. A site that has no such form, as one that traps nothing, has no value. Two sites of a cell that give the same values, as where they lead to one form, count once. The methods share their sites, so they can agree on a difference that is only the sites' scatter, and the margin is only about one standard error of a difference. A random sample of defects was repeated, across some tens of amorphous oxides of In or Sn with various other cations. From each method's conduction edge, 136 levels lay on average 0.53 eV higher in r²SCAN than in the RPA with G₀W₀'s edge, and 0.38 higher in HSE06 (20 and 14% of G₀W₀'s gap). DD-PBE0's and HISS's differed from the RPA's by 2 and 4% of it (root mean squares), though their gaps are 19 and 23% wider. None of those was a one-electron level, or that of a hydroxyl's own search. Shallow forms may ionise in a larger cell. Nothing that this method gives for defects in this film has been checked against measurements. Against six measured amorphous oxides with Sn or Mg, HSE06's gaps were on average 31% too narrow, and HISS's and DD-PBE0's 12 and 15% off (root mean squares). What follows is of the same method in oxides of In, Ga and Zn alone. We found no measured thermodynamic level or formation energy of this defect in an amorphous film, so those and their trends with composition are unchecked. In crystalline ZnO, r²SCAN makes H on an O site a shallow donor, as is observed. Five of hydrogen's harmonic wavenumbers in crystalline ZnO and In₂O₃ were 5.3% from measured ones in r²SCAN (root mean square, with the stretches' anharmonicity taken out), which just misses our bar of 5%. This defect's two were 8% low and 5% high. HSE06's gap of amorphous InGaZnO₄ is 21% under measured ones, and DD-PBE0's and HISS's are 8 to 9% over."}, {"for": ["In:Ga:Zn = 3:1:2, in cells of 168 atoms, cooled at 10 K/ps"], "about": "Plane-wave PAW DFT, in periodic amorphous cells of about 72 metal atoms that a learned potential quenched and r²SCAN relaxed. r²SCAN found the structures, and the hybrids are single points there. DD-PBE0 has 1/ε∞ of exact exchange, and HISS is a double range-separated hybrid. \"HSE06, relaxed\" is no single point, but has each structure converged again in HSE06. At each charge DFT relaxed starting structures about the site, and for a full shell that stayed there a learned potential proposed more. The lowest form at the site was taken, which needn't be the lowest in the cell. Where hops were searched, it then settled, step by step, into any lower minimum that it reaches with its electrons kept, either over less than 0.2 eV or, if that minimum is no hop away, by a way no higher than its lowest hop. Values are for the settled form unless they say otherwise. Only forms with the H on metal were searched, and a hydroxyl beside trapped electrons may lie lower. Further electrons count as the defect's if a metal within 4.2 Å of the H has a good share of them, so their trap may be a new bond beside it. Some starts at −1 moved metals or an O by 1 to 3 Å to make room for one, and how fast such a form arises is unknown. The learned potential followed up only the first round of those starts, and only where that gave a new or lower form. A formation energy has the Fermi level at the conduction edge, counts O from ½O₂ and H from ½H₂ at rest, and has Kumagai and Oba's correction for a charge's images. A level (q/q′) is the Fermi level at which those charges tie. Levels are counted from the same method's conduction edge in the perfect cell, with its atoms at rest, so a negative one is in the gap and a positive one in the band. A site that has no such form, as one that traps nothing, has no value. Two sites of a cell that give the same values, as where they lead to one form, count once. The methods share their sites, so they can agree on a difference that is only the sites' scatter, and the margin is only about one standard error of a difference. From each method's conduction edge, 29 levels lay on average 0.57 eV higher in r²SCAN than in the RPA with G₀W₀'s edge, and 0.40 higher in HSE06 (19 and 14% of G₀W₀'s gap). DD-PBE0's and HISS's differed from the RPA's by 2 and 5% of it (root mean squares), though their gaps are 17% wider. In a larger sample r²SCAN's offset from the RPA was about 60% greater in Ga₂O₃ than in In-rich films, and HSE06's 35% (from seven and eight levels), so both probably understate a fall in levels with Ga. Shallow forms may ionise in a larger cell, and are commonest in films with little Ga. We found no measured thermodynamic level or formation energy of this defect in an amorphous film, so those and their trends with composition are unchecked. In crystalline ZnO, r²SCAN makes H on an O site a shallow donor, as is observed. Five of hydrogen's harmonic wavenumbers in crystalline ZnO and In₂O₃ were 5.3% from measured ones in r²SCAN (root mean square, with the stretches' anharmonicity taken out), which just misses our bar of 5%. This defect's two were 8% low and 5% high. HSE06's gap of amorphous InGaZnO₄ is 21% under measured ones, and DD-PBE0's and HISS's are 8 to 9% over."}, {"for": ["In:W:Zn = 3:1:2, in cells of 155 atoms, cooled at 30 K/ps"], "about": "Plane-wave PAW DFT, in periodic amorphous cells of 52 to 72 metal atoms that a learned potential quenched and r²SCAN relaxed. r²SCAN found the structures, and the hybrids are single points there. DD-PBE0 has 1/ε∞ of exact exchange, and HISS is a double range-separated hybrid. \"HSE06, relaxed\" is no single point, but has each structure converged again in HSE06. At each charge DFT relaxed starting structures about the site, and for a full shell that stayed there a learned potential proposed more. The lowest form at the site was taken, which needn't be the lowest in the cell. Where hops were searched, it then settled, step by step, into any lower minimum that it reaches with its electrons kept, either over less than 0.2 eV or, if that minimum is no hop away, by a way no higher than its lowest hop. Values are for the settled form unless they say otherwise. No search was made for single electrons on one or two W ions, which r²SCAN may not hold. Only forms with the H on metal were searched, and a hydroxyl beside trapped electrons may lie lower, as one did by 1.1 eV in r²SCAN in a cell of amorphous SnO₂. Further electrons count as the defect's if a metal within 4.2 Å of the H has a good share of them, so their trap may be a new bond beside it. Some starts at −1 moved metals, an O or the H by 1 to 3 Å to make room for one, and how fast such a form arises is unknown. The learned potential followed up only the first round of those starts, and only where that gave a new or lower form. A formation energy has the Fermi level at the conduction edge, counts O from ½O₂ and H from ½H₂ at rest, and has Kumagai and Oba's correction for a charge's images. A level (q/q′) is the Fermi level at which those charges tie. Levels are counted from the same method's conduction edge in the perfect cell, with its atoms at rest, so a negative one is in the gap and a positive one in the band. A site that has no such form, as one that traps nothing, has no value. Two sites of a cell that give the same values, as where they lead to one form, count once. The methods share their sites, so they can agree on a difference that is only the sites' scatter, and the margin is only about one standard error of a difference. A random sample of defects was repeated, across some tens of amorphous oxides of In or Sn with various other cations. From each method's conduction edge, 136 levels lay on average 0.53 eV higher in r²SCAN than in the RPA with G₀W₀'s edge, and 0.38 higher in HSE06 (20 and 14% of G₀W₀'s gap). DD-PBE0's and HISS's differed from the RPA's by 2 and 4% of it (root mean squares), though their gaps are 19 and 23% wider. None of those was a one-electron level, or that of a hydroxyl's own search. Shallow forms may ionise in a larger cell. Nothing that this method gives for defects in this film has been checked against measurements. Against six measured amorphous oxides with Sn or Mg, HSE06's gaps were on average 31% too narrow, and HISS's and DD-PBE0's 12 and 15% off (root mean squares). What follows is of the same method in oxides of In, Ga and Zn alone. We found no measured thermodynamic level or formation energy of this defect in an amorphous film, so those and their trends with composition are unchecked. In crystalline ZnO, r²SCAN makes H on an O site a shallow donor, as is observed. Five of hydrogen's harmonic wavenumbers in crystalline ZnO and In₂O₃ were 5.3% from measured ones in r²SCAN (root mean square, with the stretches' anharmonicity taken out), which just misses our bar of 5%. This defect's two were 8% low and 5% high. HSE06's gap of amorphous InGaZnO₄ is 21% under measured ones, and DD-PBE0's and HISS's are 8 to 9% over."}], "members": [{"member": "In:Mg:Zn = 3:1:2, in cells of 162 atoms, cooled at 30 K/ps", "note": "Over 6 of 6 sites, with a standard error of about 0.15. At 4 of those 6 sites it rests on a form that is shallow in r²SCAN, with a filled level over the conduction edge or within 0.3 eV of it, and half or more of such forms ionised in a larger cell of an In–Ga–Zn oxide.", "r²SCAN": 0.81, "HSE06": 0.65, "DD-PBE0": 0.3, "HISS": 0.37, "HSE06, relaxed": 0.61}, {"member": "In:Al:Zn = 3:1:2, in cells of 154 atoms, cooled at 30 K/ps", "note": "Over 11 of 12 sites, with a standard error of about 0.05. At 6 of those 11 sites it rests on a form that is shallow in r²SCAN, with a filled level over the conduction edge or within 0.3 eV of it, and half or more of such forms ionised in a larger cell of an In–Ga–Zn oxide.", "r²SCAN": 0.78, "HSE06": 0.6, "DD-PBE0": 0.22, "HISS": 0.3, "HSE06, relaxed": 0.56}, {"member": "In:Ga:Zn = 3:1:2, in cells of 168 atoms, cooled at 10 K/ps", "note": "Over 19 of 21 sites, with a standard error of about 0.05. At 15 of those 19 sites it rests on a form that is shallow in r²SCAN, with a filled level over the conduction edge or within 0.3 eV of it, and half or more of such forms ionised in a larger cell.", "r²SCAN": 1.1, "HSE06": 0.93, "DD-PBE0": 0.6, "HISS": 0.65, "HSE06, relaxed": 0.88}, {"member": "In:Si:Zn = 3:1:2, in cells of 145 atoms, cooled at 30 K/ps", "note": "Over 10 of 12 sites, with a standard error of about 0.06. At 2 of the film's sites the form at charge −1 lies over 1 eV above another trap that its search found, and such sites raise the mean. At 5 of those 10 sites it rests on a form that is shallow in r²SCAN, with a filled level over the conduction edge or within 0.3 eV of it, and half or more of such forms ionised in a larger cell of an In–Ga–Zn oxide.", "r²SCAN": 0.76, "HSE06": 0.57, "DD-PBE0": 0.15, "HISS": 0.27, "HSE06, relaxed": 0.52}, {"member": "In:Sn:Zn = 3:1:2, in cells of 145 atoms, cooled at 30 K/ps", "note": "Over 11 of 12 sites, with a standard error of about 0.08. At 11 of those 11 sites it rests on a form that is shallow in r²SCAN, with a filled level over the conduction edge or within 0.3 eV of it, and half or more of such forms ionised in a larger cell of an In–Ga–Zn oxide.", "r²SCAN": 1.14, "HSE06": 0.98, "DD-PBE0": 0.68, "HISS": 0.7, "HSE06, relaxed": 0.93}, {"member": "In:Hf:Zn = 3:1:2, in cells of 145 atoms, cooled at 30 K/ps", "note": "Over 12 of 12 sites, with a standard error of about 0.08. At 1 of the film's sites the form at charge −1 lies over 1 eV above another trap that its search found, and such sites raise the mean. At 1 of those 12 sites it rests on a form that is shallow in r²SCAN, with a filled level over the conduction edge or within 0.3 eV of it, and half or more of such forms ionised in a larger cell of an In–Ga–Zn oxide.", "r²SCAN": 0.54, "HSE06": 0.35, "DD-PBE0": 0.03, "HISS": 0.05, "HSE06, relaxed": 0.31}, {"member": "In:W:Zn = 3:1:2, in cells of 155 atoms, cooled at 30 K/ps", "note": "Over 12 of 12 sites, with a standard error of about 0.05. At 1 of the film's sites the form at charge −1 lies over 1 eV above another trap that its search found, and such sites raise the mean.", "r²SCAN": 0.24, "HSE06": 0.04, "DD-PBE0": -0.3, "HISS": -0.24, "HSE06, relaxed": 0.01}], "agreement": {"margin": 0.21, "all methods": {"on_each_member's_sign": {"agree": 4, "disagree": 1, "too_close_to_tell": 2}, "on_each_pair's_order": {"agree": 15, "disagree": 0, "too_close_to_tell": 6}}, "HSE06 against r²SCAN": {"on_each_member's_sign": {"agree": 6, "disagree": 0, "too_close_to_tell": 1}, "on_each_pair's_order": {"agree": 17, "disagree": 0, "too_close_to_tell": 4}, "mean_difference": -0.179, "mean_absolute_difference_as_percent_of_the_mean_size": 23.3, "mean_absolute_difference_in_changes_between_members_as_percent_of_their_mean_size": 5.2}, "DD-PBE0 against r²SCAN": {"on_each_member's_sign": {"agree": 4, "disagree": 1, "too_close_to_tell": 2}, "on_each_pair's_order": {"agree": 15, "disagree": 0, "too_close_to_tell": 6}, "mean_difference": -0.527, "mean_absolute_difference_as_percent_of_the_mean_size": 68.7, "mean_absolute_difference_in_changes_between_members_as_percent_of_their_mean_size": 15.5}, "HISS against r²SCAN": {"on_each_member's_sign": {"agree": 5, "disagree": 1, "too_close_to_tell": 1}, "on_each_pair's_order": {"agree": 17, "disagree": 0, "too_close_to_tell": 4}, "mean_difference": -0.467, "mean_absolute_difference_as_percent_of_the_mean_size": 60.9, "mean_absolute_difference_in_changes_between_members_as_percent_of_their_mean_size": 7.2}, "HSE06, relaxed against r²SCAN": {"on_each_member's_sign": {"agree": 6, "disagree": 0, "too_close_to_tell": 1}, "on_each_pair's_order": {"agree": 16, "disagree": 0, "too_close_to_tell": 5}, "mean_difference": -0.221, "mean_absolute_difference_as_percent_of_the_mean_size": 28.9, "mean_absolute_difference_in_changes_between_members_as_percent_of_their_mean_size": 4.4}}}, {"quantity": "the mean over sites of the level (+1/−1) from the conduction edge once each charge has made the most downhill of its lowest few hops, if any, in eV", "methods_and_checks": [{"for": ["In:Mg:Zn = 3:1:2, in cells of 162 atoms, cooled at 30 K/ps", "In:Al:Zn = 3:1:2, in cells of 154 atoms, cooled at 30 K/ps", "In:Si:Zn = 3:1:2, in cells of 145 atoms, cooled at 30 K/ps", "In:Sn:Zn = 3:1:2, in cells of 145 atoms, cooled at 30 K/ps", "In:Hf:Zn = 3:1:2, in cells of 145 atoms, cooled at 30 K/ps"], "about": "Plane-wave PAW DFT, in periodic amorphous cells of 52 to 72 metal atoms that a learned potential quenched and r²SCAN relaxed. r²SCAN found the structures, and the hybrids are single points there. DD-PBE0 has 1/ε∞ of exact exchange, and HISS is a double range-separated hybrid. \"HSE06, relaxed\" is no single point, but has each structure converged again in HSE06. At each charge DFT relaxed starting structures about the site, and for a full shell that stayed there a learned potential proposed more. The lowest form at the site was taken, which needn't be the lowest in the cell. Where hops were searched, it then settled, step by step, into any lower minimum that it reaches with its electrons kept, either over less than 0.2 eV or, if that minimum is no hop away, by a way no higher than its lowest hop. Values are for the settled form unless they say otherwise. Only forms with the H on metal were searched, and a hydroxyl beside trapped electrons may lie lower, as one did by 1.1 eV in r²SCAN in a cell of amorphous SnO₂. Further electrons count as the defect's if a metal within 4.2 Å of the H has a good share of them, so their trap may be a new bond beside it. Some starts at −1 moved metals, an O or the H by 1 to 3 Å to make room for one, and how fast such a form arises is unknown. The learned potential followed up only the first round of those starts, and only where that gave a new or lower form. A formation energy has the Fermi level at the conduction edge, counts O from ½O₂ and H from ½H₂ at rest, and has Kumagai and Oba's correction for a charge's images. A level (q/q′) is the Fermi level at which those charges tie. Levels are counted from the same method's conduction edge in the perfect cell, with its atoms at rest, so a negative one is in the gap and a positive one in the band. A site that has no such form, as one that traps nothing, has no value. Two sites of a cell that give the same values, as where they lead to one form, count once. The methods share their sites, so they can agree on a difference that is only the sites' scatter, and the margin is only about one standard error of a difference. A random sample of defects was repeated, across some tens of amorphous oxides of In or Sn with various other cations. From each method's conduction edge, 136 levels lay on average 0.53 eV higher in r²SCAN than in the RPA with G₀W₀'s edge, and 0.38 higher in HSE06 (20 and 14% of G₀W₀'s gap). DD-PBE0's and HISS's differed from the RPA's by 2 and 4% of it (root mean squares), though their gaps are 19 and 23% wider. None of those was a one-electron level, or that of a hydroxyl's own search. Shallow forms may ionise in a larger cell. Nothing that this method gives for defects in this film has been checked against measurements. Against six measured amorphous oxides with Sn or Mg, HSE06's gaps were on average 31% too narrow, and HISS's and DD-PBE0's 12 and 15% off (root mean squares). What follows is of the same method in oxides of In, Ga and Zn alone. We found no measured thermodynamic level or formation energy of this defect in an amorphous film, so those and their trends with composition are unchecked. In crystalline ZnO, r²SCAN makes H on an O site a shallow donor, as is observed. Five of hydrogen's harmonic wavenumbers in crystalline ZnO and In₂O₃ were 5.3% from measured ones in r²SCAN (root mean square, with the stretches' anharmonicity taken out), which just misses our bar of 5%. This defect's two were 8% low and 5% high. HSE06's gap of amorphous InGaZnO₄ is 21% under measured ones, and DD-PBE0's and HISS's are 8 to 9% over."}, {"for": ["In:Ga:Zn = 3:1:2, in cells of 168 atoms, cooled at 10 K/ps"], "about": "Plane-wave PAW DFT, in periodic amorphous cells of about 72 metal atoms that a learned potential quenched and r²SCAN relaxed. r²SCAN found the structures, and the hybrids are single points there. DD-PBE0 has 1/ε∞ of exact exchange, and HISS is a double range-separated hybrid. \"HSE06, relaxed\" is no single point, but has each structure converged again in HSE06. At each charge DFT relaxed starting structures about the site, and for a full shell that stayed there a learned potential proposed more. The lowest form at the site was taken, which needn't be the lowest in the cell. Where hops were searched, it then settled, step by step, into any lower minimum that it reaches with its electrons kept, either over less than 0.2 eV or, if that minimum is no hop away, by a way no higher than its lowest hop. Values are for the settled form unless they say otherwise. Only forms with the H on metal were searched, and a hydroxyl beside trapped electrons may lie lower. Further electrons count as the defect's if a metal within 4.2 Å of the H has a good share of them, so their trap may be a new bond beside it. Some starts at −1 moved metals or an O by 1 to 3 Å to make room for one, and how fast such a form arises is unknown. The learned potential followed up only the first round of those starts, and only where that gave a new or lower form. A formation energy has the Fermi level at the conduction edge, counts O from ½O₂ and H from ½H₂ at rest, and has Kumagai and Oba's correction for a charge's images. A level (q/q′) is the Fermi level at which those charges tie. Levels are counted from the same method's conduction edge in the perfect cell, with its atoms at rest, so a negative one is in the gap and a positive one in the band. A site that has no such form, as one that traps nothing, has no value. Two sites of a cell that give the same values, as where they lead to one form, count once. The methods share their sites, so they can agree on a difference that is only the sites' scatter, and the margin is only about one standard error of a difference. From each method's conduction edge, 29 levels lay on average 0.57 eV higher in r²SCAN than in the RPA with G₀W₀'s edge, and 0.40 higher in HSE06 (19 and 14% of G₀W₀'s gap). DD-PBE0's and HISS's differed from the RPA's by 2 and 5% of it (root mean squares), though their gaps are 17% wider. In a larger sample r²SCAN's offset from the RPA was about 60% greater in Ga₂O₃ than in In-rich films, and HSE06's 35% (from seven and eight levels), so both probably understate a fall in levels with Ga. Shallow forms may ionise in a larger cell, and are commonest in films with little Ga. We found no measured thermodynamic level or formation energy of this defect in an amorphous film, so those and their trends with composition are unchecked. In crystalline ZnO, r²SCAN makes H on an O site a shallow donor, as is observed. Five of hydrogen's harmonic wavenumbers in crystalline ZnO and In₂O₃ were 5.3% from measured ones in r²SCAN (root mean square, with the stretches' anharmonicity taken out), which just misses our bar of 5%. This defect's two were 8% low and 5% high. HSE06's gap of amorphous InGaZnO₄ is 21% under measured ones, and DD-PBE0's and HISS's are 8 to 9% over."}, {"for": ["In:W:Zn = 3:1:2, in cells of 155 atoms, cooled at 30 K/ps"], "about": "Plane-wave PAW DFT, in periodic amorphous cells of 52 to 72 metal atoms that a learned potential quenched and r²SCAN relaxed. r²SCAN found the structures, and the hybrids are single points there. DD-PBE0 has 1/ε∞ of exact exchange, and HISS is a double range-separated hybrid. \"HSE06, relaxed\" is no single point, but has each structure converged again in HSE06. At each charge DFT relaxed starting structures about the site, and for a full shell that stayed there a learned potential proposed more. The lowest form at the site was taken, which needn't be the lowest in the cell. Where hops were searched, it then settled, step by step, into any lower minimum that it reaches with its electrons kept, either over less than 0.2 eV or, if that minimum is no hop away, by a way no higher than its lowest hop. Values are for the settled form unless they say otherwise. No search was made for single electrons on one or two W ions, which r²SCAN may not hold. Only forms with the H on metal were searched, and a hydroxyl beside trapped electrons may lie lower, as one did by 1.1 eV in r²SCAN in a cell of amorphous SnO₂. Further electrons count as the defect's if a metal within 4.2 Å of the H has a good share of them, so their trap may be a new bond beside it. Some starts at −1 moved metals, an O or the H by 1 to 3 Å to make room for one, and how fast such a form arises is unknown. The learned potential followed up only the first round of those starts, and only where that gave a new or lower form. A formation energy has the Fermi level at the conduction edge, counts O from ½O₂ and H from ½H₂ at rest, and has Kumagai and Oba's correction for a charge's images. A level (q/q′) is the Fermi level at which those charges tie. Levels are counted from the same method's conduction edge in the perfect cell, with its atoms at rest, so a negative one is in the gap and a positive one in the band. A site that has no such form, as one that traps nothing, has no value. Two sites of a cell that give the same values, as where they lead to one form, count once. The methods share their sites, so they can agree on a difference that is only the sites' scatter, and the margin is only about one standard error of a difference. A random sample of defects was repeated, across some tens of amorphous oxides of In or Sn with various other cations. From each method's conduction edge, 136 levels lay on average 0.53 eV higher in r²SCAN than in the RPA with G₀W₀'s edge, and 0.38 higher in HSE06 (20 and 14% of G₀W₀'s gap). DD-PBE0's and HISS's differed from the RPA's by 2 and 4% of it (root mean squares), though their gaps are 19 and 23% wider. None of those was a one-electron level, or that of a hydroxyl's own search. Shallow forms may ionise in a larger cell. Nothing that this method gives for defects in this film has been checked against measurements. Against six measured amorphous oxides with Sn or Mg, HSE06's gaps were on average 31% too narrow, and HISS's and DD-PBE0's 12 and 15% off (root mean squares). What follows is of the same method in oxides of In, Ga and Zn alone. We found no measured thermodynamic level or formation energy of this defect in an amorphous film, so those and their trends with composition are unchecked. In crystalline ZnO, r²SCAN makes H on an O site a shallow donor, as is observed. Five of hydrogen's harmonic wavenumbers in crystalline ZnO and In₂O₃ were 5.3% from measured ones in r²SCAN (root mean square, with the stretches' anharmonicity taken out), which just misses our bar of 5%. This defect's two were 8% low and 5% high. HSE06's gap of amorphous InGaZnO₄ is 21% under measured ones, and DD-PBE0's and HISS's are 8 to 9% over."}], "members": [{"member": "In:Mg:Zn = 3:1:2, in cells of 162 atoms, cooled at 30 K/ps", "note": "Over 6 of 6 sites, with a standard error of about 0.12. At 4 of those 6 sites it rests on a form that is shallow in r²SCAN, with a filled level over the conduction edge or within 0.3 eV of it, and half or more of such forms ionised in a larger cell of an In–Ga–Zn oxide.", "r²SCAN": 0.94, "HSE06": 0.8, "DD-PBE0": 0.46, "HISS": 0.51, "HSE06, relaxed": 0.76}, {"member": "In:Al:Zn = 3:1:2, in cells of 154 atoms, cooled at 30 K/ps", "note": "Over 12 of 12 sites, with a standard error of about 0.07. At 6 of those 12 sites it rests on a form that is shallow in r²SCAN, with a filled level over the conduction edge or within 0.3 eV of it, and half or more of such forms ionised in a larger cell of an In–Ga–Zn oxide.", "r²SCAN": 0.96, "HSE06": 0.81, "DD-PBE0": 0.43, "HISS": 0.5, "HSE06, relaxed": 0.77}, {"member": "In:Ga:Zn = 3:1:2, in cells of 168 atoms, cooled at 10 K/ps", "note": "Over 18 of 21 sites, with a standard error of about 0.04. At 15 of those 18 sites it rests on a form that is shallow in r²SCAN, with a filled level over the conduction edge or within 0.3 eV of it, and half or more of such forms ionised in a larger cell.", "r²SCAN": 1.2, "HSE06": 1.04, "DD-PBE0": 0.71, "HISS": 0.75, "HSE06, relaxed": 1.0}, {"member": "In:Si:Zn = 3:1:2, in cells of 145 atoms, cooled at 30 K/ps", "note": "Over 10 of 12 sites, with a standard error of about 0.06. At 2 of the film's sites the form at charge −1 lies over 1 eV above another trap that its search found, and such sites raise the mean. At 5 of those 10 sites it rests on a form that is shallow in r²SCAN, with a filled level over the conduction edge or within 0.3 eV of it, and half or more of such forms ionised in a larger cell of an In–Ga–Zn oxide.", "r²SCAN": 0.93, "HSE06": 0.76, "DD-PBE0": 0.34, "HISS": 0.44, "HSE06, relaxed": 0.72}, {"member": "In:Sn:Zn = 3:1:2, in cells of 145 atoms, cooled at 30 K/ps", "note": "Over 11 of 12 sites, with a standard error of about 0.07. At 10 of those 11 sites it rests on a form that is shallow in r²SCAN, with a filled level over the conduction edge or within 0.3 eV of it, and half or more of such forms ionised in a larger cell of an In–Ga–Zn oxide.", "r²SCAN": 1.2, "HSE06": 1.05, "DD-PBE0": 0.75, "HISS": 0.73, "HSE06, relaxed": 1.0}, {"member": "In:Hf:Zn = 3:1:2, in cells of 145 atoms, cooled at 30 K/ps", "note": "Over 12 of 12 sites, with a standard error of about 0.06. At 1 of the film's sites the form at charge −1 lies over 1 eV above another trap that its search found, and such sites raise the mean. At 1 of those 12 sites it rests on a form that is shallow in r²SCAN, with a filled level over the conduction edge or within 0.3 eV of it, and half or more of such forms ionised in a larger cell of an In–Ga–Zn oxide.", "r²SCAN": 0.65, "HSE06": 0.47, "DD-PBE0": 0.15, "HISS": 0.16, "HSE06, relaxed": 0.43}, {"member": "In:W:Zn = 3:1:2, in cells of 155 atoms, cooled at 30 K/ps", "note": "Over 12 of 12 sites, with a standard error of about 0.05. At 1 of the film's sites the form at charge −1 lies over 1 eV above another trap that its search found, and such sites raise the mean.", "r²SCAN": 0.4, "HSE06": 0.22, "DD-PBE0": -0.12, "HISS": -0.08, "HSE06, relaxed": 0.19}], "agreement": {"margin": 0.18, "all methods": {"on_each_member's_sign": {"agree": 5, "disagree": 0, "too_close_to_tell": 2}, "on_each_pair's_order": {"agree": 17, "disagree": 0, "too_close_to_tell": 4}}, "HSE06 against r²SCAN": {"on_each_member's_sign": {"agree": 7, "disagree": 0}, "on_each_pair's_order": {"agree": 17, "disagree": 0, "too_close_to_tell": 4}, "mean_difference": -0.161, "mean_absolute_difference_as_percent_of_the_mean_size": 18.0, "mean_absolute_difference_in_changes_between_members_as_percent_of_their_mean_size": 5.7}, "DD-PBE0 against r²SCAN": {"on_each_member's_sign": {"agree": 5, "disagree": 0, "too_close_to_tell": 2}, "on_each_pair's_order": {"agree": 17, "disagree": 0, "too_close_to_tell": 4}, "mean_difference": -0.509, "mean_absolute_difference_as_percent_of_the_mean_size": 56.7, "mean_absolute_difference_in_changes_between_members_as_percent_of_their_mean_size": 15.6}, "HISS against r²SCAN": {"on_each_member's_sign": {"agree": 5, "disagree": 0, "too_close_to_tell": 2}, "on_each_pair's_order": {"agree": 17, "disagree": 0, "too_close_to_tell": 4}, "mean_difference": -0.467, "mean_absolute_difference_as_percent_of_the_mean_size": 52.1, "mean_absolute_difference_in_changes_between_members_as_percent_of_their_mean_size": 7.9}, "HSE06, relaxed against r²SCAN": {"on_each_member's_sign": {"agree": 7, "disagree": 0}, "on_each_pair's_order": {"agree": 17, "disagree": 0, "too_close_to_tell": 4}, "mean_difference": -0.201, "mean_absolute_difference_as_percent_of_the_mean_size": 22.5, "mean_absolute_difference_in_changes_between_members_as_percent_of_their_mean_size": 4.8}}}, {"quantity": "the mean over sites of the formation energy at charge +1, in eV", "methods_and_checks": [{"for": ["In:Mg:Zn = 3:1:2, in cells of 162 atoms, cooled at 30 K/ps", "In:Al:Zn = 3:1:2, in cells of 154 atoms, cooled at 30 K/ps", "In:Si:Zn = 3:1:2, in cells of 145 atoms, cooled at 30 K/ps", "In:Sn:Zn = 3:1:2, in cells of 145 atoms, cooled at 30 K/ps", "In:Hf:Zn = 3:1:2, in cells of 145 atoms, cooled at 30 K/ps"], "about": "Plane-wave PAW DFT, in periodic amorphous cells of 52 to 72 metal atoms that a learned potential quenched and r²SCAN relaxed. r²SCAN found the structures, and the hybrids are single points there. DD-PBE0 has 1/ε∞ of exact exchange, and HISS is a double range-separated hybrid. \"HSE06, relaxed\" is no single point, but has each structure converged again in HSE06. At each charge DFT relaxed starting structures about the site, and for a full shell that stayed there a learned potential proposed more. The lowest form at the site was taken, which needn't be the lowest in the cell. Where hops were searched, it then settled, step by step, into any lower minimum that it reaches with its electrons kept, either over less than 0.2 eV or, if that minimum is no hop away, by a way no higher than its lowest hop. Values are for the settled form unless they say otherwise. Only forms with the H on metal were searched, and a hydroxyl beside trapped electrons may lie lower, as one did by 1.1 eV in r²SCAN in a cell of amorphous SnO₂. Further electrons count as the defect's if a metal within 4.2 Å of the H has a good share of them, so their trap may be a new bond beside it. Some starts at −1 moved metals, an O or the H by 1 to 3 Å to make room for one, and how fast such a form arises is unknown. The learned potential followed up only the first round of those starts, and only where that gave a new or lower form. A formation energy has the Fermi level at the conduction edge, counts O from ½O₂ and H from ½H₂ at rest, and has Kumagai and Oba's correction for a charge's images. A level (q/q′) is the Fermi level at which those charges tie. Levels are counted from the same method's conduction edge in the perfect cell, with its atoms at rest, so a negative one is in the gap and a positive one in the band. A site that has no such form, as one that traps nothing, has no value. Two sites of a cell that give the same values, as where they lead to one form, count once. The methods share their sites, so they can agree on a difference that is only the sites' scatter, and the margin is only about one standard error of a difference. A random sample of defects was repeated, across some tens of amorphous oxides of In or Sn with various other cations. From each method's conduction edge, 136 levels lay on average 0.53 eV higher in r²SCAN than in the RPA with G₀W₀'s edge, and 0.38 higher in HSE06 (20 and 14% of G₀W₀'s gap). DD-PBE0's and HISS's differed from the RPA's by 2 and 4% of it (root mean squares), though their gaps are 19 and 23% wider. None of those was a one-electron level, or that of a hydroxyl's own search. Shallow forms may ionise in a larger cell. Nothing that this method gives for defects in this film has been checked against measurements. Against six measured amorphous oxides with Sn or Mg, HSE06's gaps were on average 31% too narrow, and HISS's and DD-PBE0's 12 and 15% off (root mean squares). What follows is of the same method in oxides of In, Ga and Zn alone. We found no measured thermodynamic level or formation energy of this defect in an amorphous film, so those and their trends with composition are unchecked. In crystalline ZnO, r²SCAN makes H on an O site a shallow donor, as is observed. Five of hydrogen's harmonic wavenumbers in crystalline ZnO and In₂O₃ were 5.3% from measured ones in r²SCAN (root mean square, with the stretches' anharmonicity taken out), which just misses our bar of 5%. This defect's two were 8% low and 5% high. HSE06's gap of amorphous InGaZnO₄ is 21% under measured ones, and DD-PBE0's and HISS's are 8 to 9% over."}, {"for": ["In:Ga:Zn = 3:1:2, in cells of 168 atoms, cooled at 10 K/ps"], "about": "Plane-wave PAW DFT, in periodic amorphous cells of about 72 metal atoms that a learned potential quenched and r²SCAN relaxed. r²SCAN found the structures, and the hybrids are single points there. DD-PBE0 has 1/ε∞ of exact exchange, and HISS is a double range-separated hybrid. \"HSE06, relaxed\" is no single point, but has each structure converged again in HSE06. At each charge DFT relaxed starting structures about the site, and for a full shell that stayed there a learned potential proposed more. The lowest form at the site was taken, which needn't be the lowest in the cell. Where hops were searched, it then settled, step by step, into any lower minimum that it reaches with its electrons kept, either over less than 0.2 eV or, if that minimum is no hop away, by a way no higher than its lowest hop. Values are for the settled form unless they say otherwise. Only forms with the H on metal were searched, and a hydroxyl beside trapped electrons may lie lower. Further electrons count as the defect's if a metal within 4.2 Å of the H has a good share of them, so their trap may be a new bond beside it. Some starts at −1 moved metals or an O by 1 to 3 Å to make room for one, and how fast such a form arises is unknown. The learned potential followed up only the first round of those starts, and only where that gave a new or lower form. A formation energy has the Fermi level at the conduction edge, counts O from ½O₂ and H from ½H₂ at rest, and has Kumagai and Oba's correction for a charge's images. A level (q/q′) is the Fermi level at which those charges tie. Levels are counted from the same method's conduction edge in the perfect cell, with its atoms at rest, so a negative one is in the gap and a positive one in the band. A site that has no such form, as one that traps nothing, has no value. Two sites of a cell that give the same values, as where they lead to one form, count once. The methods share their sites, so they can agree on a difference that is only the sites' scatter, and the margin is only about one standard error of a difference. From each method's conduction edge, 29 levels lay on average 0.57 eV higher in r²SCAN than in the RPA with G₀W₀'s edge, and 0.40 higher in HSE06 (19 and 14% of G₀W₀'s gap). DD-PBE0's and HISS's differed from the RPA's by 2 and 5% of it (root mean squares), though their gaps are 17% wider. In a larger sample r²SCAN's offset from the RPA was about 60% greater in Ga₂O₃ than in In-rich films, and HSE06's 35% (from seven and eight levels), so both probably understate a fall in levels with Ga. Shallow forms may ionise in a larger cell, and are commonest in films with little Ga. We found no measured thermodynamic level or formation energy of this defect in an amorphous film, so those and their trends with composition are unchecked. In crystalline ZnO, r²SCAN makes H on an O site a shallow donor, as is observed. Five of hydrogen's harmonic wavenumbers in crystalline ZnO and In₂O₃ were 5.3% from measured ones in r²SCAN (root mean square, with the stretches' anharmonicity taken out), which just misses our bar of 5%. This defect's two were 8% low and 5% high. HSE06's gap of amorphous InGaZnO₄ is 21% under measured ones, and DD-PBE0's and HISS's are 8 to 9% over."}, {"for": ["In:W:Zn = 3:1:2, in cells of 155 atoms, cooled at 30 K/ps"], "about": "Plane-wave PAW DFT, in periodic amorphous cells of 52 to 72 metal atoms that a learned potential quenched and r²SCAN relaxed. r²SCAN found the structures, and the hybrids are single points there. DD-PBE0 has 1/ε∞ of exact exchange, and HISS is a double range-separated hybrid. \"HSE06, relaxed\" is no single point, but has each structure converged again in HSE06. At each charge DFT relaxed starting structures about the site, and for a full shell that stayed there a learned potential proposed more. The lowest form at the site was taken, which needn't be the lowest in the cell. Where hops were searched, it then settled, step by step, into any lower minimum that it reaches with its electrons kept, either over less than 0.2 eV or, if that minimum is no hop away, by a way no higher than its lowest hop. Values are for the settled form unless they say otherwise. No search was made for single electrons on one or two W ions, which r²SCAN may not hold. Only forms with the H on metal were searched, and a hydroxyl beside trapped electrons may lie lower, as one did by 1.1 eV in r²SCAN in a cell of amorphous SnO₂. Further electrons count as the defect's if a metal within 4.2 Å of the H has a good share of them, so their trap may be a new bond beside it. Some starts at −1 moved metals, an O or the H by 1 to 3 Å to make room for one, and how fast such a form arises is unknown. The learned potential followed up only the first round of those starts, and only where that gave a new or lower form. A formation energy has the Fermi level at the conduction edge, counts O from ½O₂ and H from ½H₂ at rest, and has Kumagai and Oba's correction for a charge's images. A level (q/q′) is the Fermi level at which those charges tie. Levels are counted from the same method's conduction edge in the perfect cell, with its atoms at rest, so a negative one is in the gap and a positive one in the band. A site that has no such form, as one that traps nothing, has no value. Two sites of a cell that give the same values, as where they lead to one form, count once. The methods share their sites, so they can agree on a difference that is only the sites' scatter, and the margin is only about one standard error of a difference. A random sample of defects was repeated, across some tens of amorphous oxides of In or Sn with various other cations. From each method's conduction edge, 136 levels lay on average 0.53 eV higher in r²SCAN than in the RPA with G₀W₀'s edge, and 0.38 higher in HSE06 (20 and 14% of G₀W₀'s gap). DD-PBE0's and HISS's differed from the RPA's by 2 and 4% of it (root mean squares), though their gaps are 19 and 23% wider. None of those was a one-electron level, or that of a hydroxyl's own search. Shallow forms may ionise in a larger cell. Nothing that this method gives for defects in this film has been checked against measurements. Against six measured amorphous oxides with Sn or Mg, HSE06's gaps were on average 31% too narrow, and HISS's and DD-PBE0's 12 and 15% off (root mean squares). What follows is of the same method in oxides of In, Ga and Zn alone. We found no measured thermodynamic level or formation energy of this defect in an amorphous film, so those and their trends with composition are unchecked. In crystalline ZnO, r²SCAN makes H on an O site a shallow donor, as is observed. Five of hydrogen's harmonic wavenumbers in crystalline ZnO and In₂O₃ were 5.3% from measured ones in r²SCAN (root mean square, with the stretches' anharmonicity taken out), which just misses our bar of 5%. This defect's two were 8% low and 5% high. HSE06's gap of amorphous InGaZnO₄ is 21% under measured ones, and DD-PBE0's and HISS's are 8 to 9% over."}], "members": [{"member": "In:Mg:Zn = 3:1:2, in cells of 162 atoms, cooled at 30 K/ps", "note": "Over 6 of 6 sites, with a standard error of about 0.24.", "r²SCAN": 2.9, "HSE06": 2.83, "DD-PBE0": 3.19, "HISS": 3.33, "HSE06, relaxed": 2.85}, {"member": "In:Al:Zn = 3:1:2, in cells of 154 atoms, cooled at 30 K/ps", "note": "Over 11 of 12 sites, with a standard error of about 0.18.", "r²SCAN": 3.2, "HSE06": 3.19, "DD-PBE0": 3.6, "HISS": 3.8, "HSE06, relaxed": 3.22}, {"member": "In:Ga:Zn = 3:1:2, in cells of 168 atoms, cooled at 10 K/ps", "note": "Over 20 of 21 sites, with a standard error of about 0.06.", "r²SCAN": 2.74, "HSE06": 2.74, "DD-PBE0": 3.09, "HISS": 3.33, "HSE06, relaxed": 2.78}, {"member": "In:Si:Zn = 3:1:2, in cells of 145 atoms, cooled at 30 K/ps", "note": "Over 12 of 12 sites, with a standard error of about 0.10.", "r²SCAN": 2.95, "HSE06": 2.95, "DD-PBE0": 3.4, "HISS": 3.52, "HSE06, relaxed": 2.99}, {"member": "In:Sn:Zn = 3:1:2, in cells of 145 atoms, cooled at 30 K/ps", "note": "Over 11 of 12 sites, with a standard error of about 0.11.", "r²SCAN": 2.59, "HSE06": 2.55, "DD-PBE0": 2.87, "HISS": 3.18, "HSE06, relaxed": 2.59}, {"member": "In:Hf:Zn = 3:1:2, in cells of 145 atoms, cooled at 30 K/ps", "note": "Over 12 of 12 sites, with a standard error of about 0.08.", "r²SCAN": 3.53, "HSE06": 3.5, "DD-PBE0": 3.83, "HISS": 4.1, "HSE06, relaxed": 3.53}, {"member": "In:W:Zn = 3:1:2, in cells of 155 atoms, cooled at 30 K/ps", "note": "Over 12 of 12 sites, with a standard error of about 0.08.", "r²SCAN": 3.34, "HSE06": 3.37, "DD-PBE0": 3.72, "HISS": 3.97, "HSE06, relaxed": 3.39}], "agreement": {"margin": 0.35, "all methods": {"on_each_member's_sign": {"agree": 7, "disagree": 0}, "on_each_pair's_order": {"agree": 9, "disagree": 0, "too_close_to_tell": 12}}, "HSE06 against r²SCAN": {"on_each_member's_sign": {"agree": 7, "disagree": 0}, "on_each_pair's_order": {"agree": 11, "disagree": 0, "too_close_to_tell": 10}, "mean_difference": -0.0171, "mean_absolute_difference_as_percent_of_the_mean_size": 0.8, "mean_absolute_difference_in_changes_between_members_as_percent_of_their_mean_size": 9.5}, "DD-PBE0 against r²SCAN": {"on_each_member's_sign": {"agree": 7, "disagree": 0}, "on_each_pair's_order": {"agree": 10, "disagree": 0, "too_close_to_tell": 11}, "mean_difference": 0.35, "mean_absolute_difference_as_percent_of_the_mean_size": 11.5, "mean_absolute_difference_in_changes_between_members_as_percent_of_their_mean_size": 18.7}, "HISS against r²SCAN": {"on_each_member's_sign": {"agree": 7, "disagree": 0}, "on_each_pair's_order": {"agree": 10, "disagree": 0, "too_close_to_tell": 11}, "mean_difference": 0.569, "mean_absolute_difference_as_percent_of_the_mean_size": 18.7, "mean_absolute_difference_in_changes_between_members_as_percent_of_their_mean_size": 15.7}, "HSE06, relaxed against r²SCAN": {"on_each_member's_sign": {"agree": 7, "disagree": 0}, "on_each_pair's_order": {"agree": 11, "disagree": 0, "too_close_to_tell": 10}, "mean_difference": 0.0143, "mean_absolute_difference_as_percent_of_the_mean_size": 0.9, "mean_absolute_difference_in_changes_between_members_as_percent_of_their_mean_size": 9.7}}}, {"quantity": "the mean over sites of the formation energy at charge −1, in eV", "methods_and_checks": [{"for": ["In:Mg:Zn = 3:1:2, in cells of 162 atoms, cooled at 30 K/ps", "In:Al:Zn = 3:1:2, in cells of 154 atoms, cooled at 30 K/ps", "In:Si:Zn = 3:1:2, in cells of 145 atoms, cooled at 30 K/ps", "In:Sn:Zn = 3:1:2, in cells of 145 atoms, cooled at 30 K/ps", "In:Hf:Zn = 3:1:2, in cells of 145 atoms, cooled at 30 K/ps"], "about": "Plane-wave PAW DFT, in periodic amorphous cells of 52 to 72 metal atoms that a learned potential quenched and r²SCAN relaxed. r²SCAN found the structures, and the hybrids are single points there. DD-PBE0 has 1/ε∞ of exact exchange, and HISS is a double range-separated hybrid. \"HSE06, relaxed\" is no single point, but has each structure converged again in HSE06. At each charge DFT relaxed starting structures about the site, and for a full shell that stayed there a learned potential proposed more. The lowest form at the site was taken, which needn't be the lowest in the cell. Where hops were searched, it then settled, step by step, into any lower minimum that it reaches with its electrons kept, either over less than 0.2 eV or, if that minimum is no hop away, by a way no higher than its lowest hop. Values are for the settled form unless they say otherwise. Only forms with the H on metal were searched, and a hydroxyl beside trapped electrons may lie lower, as one did by 1.1 eV in r²SCAN in a cell of amorphous SnO₂. Further electrons count as the defect's if a metal within 4.2 Å of the H has a good share of them, so their trap may be a new bond beside it. Some starts at −1 moved metals, an O or the H by 1 to 3 Å to make room for one, and how fast such a form arises is unknown. The learned potential followed up only the first round of those starts, and only where that gave a new or lower form. A formation energy has the Fermi level at the conduction edge, counts O from ½O₂ and H from ½H₂ at rest, and has Kumagai and Oba's correction for a charge's images. A level (q/q′) is the Fermi level at which those charges tie. Levels are counted from the same method's conduction edge in the perfect cell, with its atoms at rest, so a negative one is in the gap and a positive one in the band. A site that has no such form, as one that traps nothing, has no value. Two sites of a cell that give the same values, as where they lead to one form, count once. The methods share their sites, so they can agree on a difference that is only the sites' scatter, and the margin is only about one standard error of a difference. A random sample of defects was repeated, across some tens of amorphous oxides of In or Sn with various other cations. From each method's conduction edge, 136 levels lay on average 0.53 eV higher in r²SCAN than in the RPA with G₀W₀'s edge, and 0.38 higher in HSE06 (20 and 14% of G₀W₀'s gap). DD-PBE0's and HISS's differed from the RPA's by 2 and 4% of it (root mean squares), though their gaps are 19 and 23% wider. None of those was a one-electron level, or that of a hydroxyl's own search. Shallow forms may ionise in a larger cell. Nothing that this method gives for defects in this film has been checked against measurements. Against six measured amorphous oxides with Sn or Mg, HSE06's gaps were on average 31% too narrow, and HISS's and DD-PBE0's 12 and 15% off (root mean squares). What follows is of the same method in oxides of In, Ga and Zn alone. We found no measured thermodynamic level or formation energy of this defect in an amorphous film, so those and their trends with composition are unchecked. In crystalline ZnO, r²SCAN makes H on an O site a shallow donor, as is observed. Five of hydrogen's harmonic wavenumbers in crystalline ZnO and In₂O₃ were 5.3% from measured ones in r²SCAN (root mean square, with the stretches' anharmonicity taken out), which just misses our bar of 5%. This defect's two were 8% low and 5% high. HSE06's gap of amorphous InGaZnO₄ is 21% under measured ones, and DD-PBE0's and HISS's are 8 to 9% over."}, {"for": ["In:Ga:Zn = 3:1:2, in cells of 168 atoms, cooled at 10 K/ps"], "about": "Plane-wave PAW DFT, in periodic amorphous cells of about 72 metal atoms that a learned potential quenched and r²SCAN relaxed. r²SCAN found the structures, and the hybrids are single points there. DD-PBE0 has 1/ε∞ of exact exchange, and HISS is a double range-separated hybrid. \"HSE06, relaxed\" is no single point, but has each structure converged again in HSE06. At each charge DFT relaxed starting structures about the site, and for a full shell that stayed there a learned potential proposed more. The lowest form at the site was taken, which needn't be the lowest in the cell. Where hops were searched, it then settled, step by step, into any lower minimum that it reaches with its electrons kept, either over less than 0.2 eV or, if that minimum is no hop away, by a way no higher than its lowest hop. Values are for the settled form unless they say otherwise. Only forms with the H on metal were searched, and a hydroxyl beside trapped electrons may lie lower. Further electrons count as the defect's if a metal within 4.2 Å of the H has a good share of them, so their trap may be a new bond beside it. Some starts at −1 moved metals or an O by 1 to 3 Å to make room for one, and how fast such a form arises is unknown. The learned potential followed up only the first round of those starts, and only where that gave a new or lower form. A formation energy has the Fermi level at the conduction edge, counts O from ½O₂ and H from ½H₂ at rest, and has Kumagai and Oba's correction for a charge's images. A level (q/q′) is the Fermi level at which those charges tie. Levels are counted from the same method's conduction edge in the perfect cell, with its atoms at rest, so a negative one is in the gap and a positive one in the band. A site that has no such form, as one that traps nothing, has no value. Two sites of a cell that give the same values, as where they lead to one form, count once. The methods share their sites, so they can agree on a difference that is only the sites' scatter, and the margin is only about one standard error of a difference. From each method's conduction edge, 29 levels lay on average 0.57 eV higher in r²SCAN than in the RPA with G₀W₀'s edge, and 0.40 higher in HSE06 (19 and 14% of G₀W₀'s gap). DD-PBE0's and HISS's differed from the RPA's by 2 and 5% of it (root mean squares), though their gaps are 17% wider. In a larger sample r²SCAN's offset from the RPA was about 60% greater in Ga₂O₃ than in In-rich films, and HSE06's 35% (from seven and eight levels), so both probably understate a fall in levels with Ga. Shallow forms may ionise in a larger cell, and are commonest in films with little Ga. We found no measured thermodynamic level or formation energy of this defect in an amorphous film, so those and their trends with composition are unchecked. In crystalline ZnO, r²SCAN makes H on an O site a shallow donor, as is observed. Five of hydrogen's harmonic wavenumbers in crystalline ZnO and In₂O₃ were 5.3% from measured ones in r²SCAN (root mean square, with the stretches' anharmonicity taken out), which just misses our bar of 5%. This defect's two were 8% low and 5% high. HSE06's gap of amorphous InGaZnO₄ is 21% under measured ones, and DD-PBE0's and HISS's are 8 to 9% over."}, {"for": ["In:W:Zn = 3:1:2, in cells of 155 atoms, cooled at 30 K/ps"], "about": "Plane-wave PAW DFT, in periodic amorphous cells of 52 to 72 metal atoms that a learned potential quenched and r²SCAN relaxed. r²SCAN found the structures, and the hybrids are single points there. DD-PBE0 has 1/ε∞ of exact exchange, and HISS is a double range-separated hybrid. \"HSE06, relaxed\" is no single point, but has each structure converged again in HSE06. At each charge DFT relaxed starting structures about the site, and for a full shell that stayed there a learned potential proposed more. The lowest form at the site was taken, which needn't be the lowest in the cell. Where hops were searched, it then settled, step by step, into any lower minimum that it reaches with its electrons kept, either over less than 0.2 eV or, if that minimum is no hop away, by a way no higher than its lowest hop. Values are for the settled form unless they say otherwise. No search was made for single electrons on one or two W ions, which r²SCAN may not hold. Only forms with the H on metal were searched, and a hydroxyl beside trapped electrons may lie lower, as one did by 1.1 eV in r²SCAN in a cell of amorphous SnO₂. Further electrons count as the defect's if a metal within 4.2 Å of the H has a good share of them, so their trap may be a new bond beside it. Some starts at −1 moved metals, an O or the H by 1 to 3 Å to make room for one, and how fast such a form arises is unknown. The learned potential followed up only the first round of those starts, and only where that gave a new or lower form. A formation energy has the Fermi level at the conduction edge, counts O from ½O₂ and H from ½H₂ at rest, and has Kumagai and Oba's correction for a charge's images. A level (q/q′) is the Fermi level at which those charges tie. Levels are counted from the same method's conduction edge in the perfect cell, with its atoms at rest, so a negative one is in the gap and a positive one in the band. A site that has no such form, as one that traps nothing, has no value. Two sites of a cell that give the same values, as where they lead to one form, count once. The methods share their sites, so they can agree on a difference that is only the sites' scatter, and the margin is only about one standard error of a difference. A random sample of defects was repeated, across some tens of amorphous oxides of In or Sn with various other cations. From each method's conduction edge, 136 levels lay on average 0.53 eV higher in r²SCAN than in the RPA with G₀W₀'s edge, and 0.38 higher in HSE06 (20 and 14% of G₀W₀'s gap). DD-PBE0's and HISS's differed from the RPA's by 2 and 4% of it (root mean squares), though their gaps are 19 and 23% wider. None of those was a one-electron level, or that of a hydroxyl's own search. Shallow forms may ionise in a larger cell. Nothing that this method gives for defects in this film has been checked against measurements. Against six measured amorphous oxides with Sn or Mg, HSE06's gaps were on average 31% too narrow, and HISS's and DD-PBE0's 12 and 15% off (root mean squares). What follows is of the same method in oxides of In, Ga and Zn alone. We found no measured thermodynamic level or formation energy of this defect in an amorphous film, so those and their trends with composition are unchecked. In crystalline ZnO, r²SCAN makes H on an O site a shallow donor, as is observed. Five of hydrogen's harmonic wavenumbers in crystalline ZnO and In₂O₃ were 5.3% from measured ones in r²SCAN (root mean square, with the stretches' anharmonicity taken out), which just misses our bar of 5%. This defect's two were 8% low and 5% high. HSE06's gap of amorphous InGaZnO₄ is 21% under measured ones, and DD-PBE0's and HISS's are 8 to 9% over."}], "members": [{"member": "In:Mg:Zn = 3:1:2, in cells of 162 atoms, cooled at 30 K/ps", "note": "Over 6 of 6 sites, with a standard error of about 0.17. At 4 of those 6 sites it rests on a form that is shallow in r²SCAN, with a filled level over the conduction edge or within 0.3 eV of it, and half or more of such forms ionised in a larger cell of an In–Ga–Zn oxide.", "r²SCAN": 4.52, "HSE06": 4.12, "DD-PBE0": 3.79, "HISS": 4.07, "HSE06, relaxed": 4.07}, {"member": "In:Al:Zn = 3:1:2, in cells of 154 atoms, cooled at 30 K/ps", "note": "Over 12 of 12 sites, with a standard error of about 0.20. At 6 of those 12 sites it rests on a form that is shallow in r²SCAN, with a filled level over the conduction edge or within 0.3 eV of it, and half or more of such forms ionised in a larger cell of an In–Ga–Zn oxide.", "r²SCAN": 4.72, "HSE06": 4.34, "DD-PBE0": 3.99, "HISS": 4.36, "HSE06, relaxed": 4.3}, {"member": "In:Ga:Zn = 3:1:2, in cells of 168 atoms, cooled at 10 K/ps", "note": "Over 20 of 21 sites, with a standard error of about 0.09. At 15 of those 20 sites it rests on a form that is shallow in r²SCAN, with a filled level over the conduction edge or within 0.3 eV of it, and half or more of such forms ionised in a larger cell.", "r²SCAN": 4.94, "HSE06": 4.59, "DD-PBE0": 4.29, "HISS": 4.64, "HSE06, relaxed": 4.55}, {"member": "In:Si:Zn = 3:1:2, in cells of 145 atoms, cooled at 30 K/ps", "note": "Over 10 of 12 sites, with a standard error of about 0.15. At 2 of the film's sites the form at charge −1 lies over 1 eV above another trap that its search found, and such sites raise the mean. At 5 of those 10 sites it rests on a form that is shallow in r²SCAN, with a filled level over the conduction edge or within 0.3 eV of it, and half or more of such forms ionised in a larger cell of an In–Ga–Zn oxide.", "r²SCAN": 4.54, "HSE06": 4.14, "DD-PBE0": 3.76, "HISS": 4.13, "HSE06, relaxed": 4.1}, {"member": "In:Sn:Zn = 3:1:2, in cells of 145 atoms, cooled at 30 K/ps", "note": "Over 12 of 12 sites, with a standard error of about 0.19. At 11 of those 12 sites it rests on a form that is shallow in r²SCAN, with a filled level over the conduction edge or within 0.3 eV of it, and half or more of such forms ionised in a larger cell of an In–Ga–Zn oxide.", "r²SCAN": 4.83, "HSE06": 4.49, "DD-PBE0": 4.2, "HISS": 4.54, "HSE06, relaxed": 4.43}, {"member": "In:Hf:Zn = 3:1:2, in cells of 145 atoms, cooled at 30 K/ps", "note": "Over 12 of 12 sites, with a standard error of about 0.18. At 1 of the film's sites the form at charge −1 lies over 1 eV above another trap that its search found, and such sites raise the mean. At 1 of those 12 sites it rests on a form that is shallow in r²SCAN, with a filled level over the conduction edge or within 0.3 eV of it, and half or more of such forms ionised in a larger cell of an In–Ga–Zn oxide.", "r²SCAN": 4.61, "HSE06": 4.2, "DD-PBE0": 3.89, "HISS": 4.21, "HSE06, relaxed": 4.15}, {"member": "In:W:Zn = 3:1:2, in cells of 155 atoms, cooled at 30 K/ps", "note": "Over 12 of 12 sites, with a standard error of about 0.09. At 1 of the film's sites the form at charge −1 lies over 1 eV above another trap that its search found, and such sites raise the mean.", "r²SCAN": 3.82, "HSE06": 3.44, "DD-PBE0": 3.11, "HISS": 3.48, "HSE06, relaxed": 3.41}], "agreement": {"margin": 0.28, "all methods": {"on_each_member's_sign": {"agree": 7, "disagree": 0}, "on_each_pair's_order": {"agree": 11, "disagree": 0, "too_close_to_tell": 10}}, "HSE06 against r²SCAN": {"on_each_member's_sign": {"agree": 7, "disagree": 0}, "on_each_pair's_order": {"agree": 11, "disagree": 0, "too_close_to_tell": 10}, "mean_difference": -0.38, "mean_absolute_difference_as_percent_of_the_mean_size": 8.3, "mean_absolute_difference_in_changes_between_members_as_percent_of_their_mean_size": 7.9}, "DD-PBE0 against r²SCAN": {"on_each_member's_sign": {"agree": 7, "disagree": 0}, "on_each_pair's_order": {"agree": 11, "disagree": 0, "too_close_to_tell": 10}, "mean_difference": -0.707, "mean_absolute_difference_as_percent_of_the_mean_size": 15.5, "mean_absolute_difference_in_changes_between_members_as_percent_of_their_mean_size": 15.1}, "HISS against r²SCAN": {"on_each_member's_sign": {"agree": 7, "disagree": 0}, "on_each_pair's_order": {"agree": 11, "disagree": 0, "too_close_to_tell": 10}, "mean_difference": -0.364, "mean_absolute_difference_as_percent_of_the_mean_size": 8.0, "mean_absolute_difference_in_changes_between_members_as_percent_of_their_mean_size": 18.3}, "HSE06, relaxed against r²SCAN": {"on_each_member's_sign": {"agree": 7, "disagree": 0}, "on_each_pair's_order": {"agree": 11, "disagree": 0, "too_close_to_tell": 10}, "mean_difference": -0.424, "mean_absolute_difference_as_percent_of_the_mean_size": 9.3, "mean_absolute_difference_in_changes_between_members_as_percent_of_their_mean_size": 8.2}}}, {"quantity": "the mean over sites of the trapped electrons' Kohn–Sham level, where it's the highest filled one, at charge −1, from the conduction edge, in eV", "methods_and_checks": [{"for": ["In:Mg:Zn = 3:1:2, in cells of 162 atoms, cooled at 30 K/ps", "In:Al:Zn = 3:1:2, in cells of 154 atoms, cooled at 30 K/ps", "In:Si:Zn = 3:1:2, in cells of 145 atoms, cooled at 30 K/ps", "In:Sn:Zn = 3:1:2, in cells of 145 atoms, cooled at 30 K/ps", "In:Hf:Zn = 3:1:2, in cells of 145 atoms, cooled at 30 K/ps"], "about": "Plane-wave PAW DFT, in periodic amorphous cells of 52 to 72 metal atoms that a learned potential quenched and r²SCAN relaxed. r²SCAN found the structures, and the hybrids are single points there. DD-PBE0 has 1/ε∞ of exact exchange, and HISS is a double range-separated hybrid. \"HSE06, relaxed\" is no single point, but has each structure converged again in HSE06. At each charge DFT relaxed starting structures about the site, and for a full shell that stayed there a learned potential proposed more. The lowest form at the site was taken, which needn't be the lowest in the cell. Where hops were searched, it then settled, step by step, into any lower minimum that it reaches with its electrons kept, either over less than 0.2 eV or, if that minimum is no hop away, by a way no higher than its lowest hop. Values are for the settled form unless they say otherwise. Only forms with the H on metal were searched, and a hydroxyl beside trapped electrons may lie lower, as one did by 1.1 eV in r²SCAN in a cell of amorphous SnO₂. Further electrons count as the defect's if a metal within 4.2 Å of the H has a good share of them, so their trap may be a new bond beside it. Some starts at −1 moved metals, an O or the H by 1 to 3 Å to make room for one, and how fast such a form arises is unknown. The learned potential followed up only the first round of those starts, and only where that gave a new or lower form. A formation energy has the Fermi level at the conduction edge, counts O from ½O₂ and H from ½H₂ at rest, and has Kumagai and Oba's correction for a charge's images. A level (q/q′) is the Fermi level at which those charges tie. Levels are counted from the same method's conduction edge in the perfect cell, with its atoms at rest, so a negative one is in the gap and a positive one in the band. A site that has no such form, as one that traps nothing, has no value. Two sites of a cell that give the same values, as where they lead to one form, count once. The methods share their sites, so they can agree on a difference that is only the sites' scatter, and the margin is only about one standard error of a difference. A random sample of defects was repeated, across some tens of amorphous oxides of In or Sn with various other cations. From each method's conduction edge, 136 levels lay on average 0.53 eV higher in r²SCAN than in the RPA with G₀W₀'s edge, and 0.38 higher in HSE06 (20 and 14% of G₀W₀'s gap). DD-PBE0's and HISS's differed from the RPA's by 2 and 4% of it (root mean squares), though their gaps are 19 and 23% wider. None of those was a one-electron level, or that of a hydroxyl's own search. Shallow forms may ionise in a larger cell. Nothing that this method gives for defects in this film has been checked against measurements. Against six measured amorphous oxides with Sn or Mg, HSE06's gaps were on average 31% too narrow, and HISS's and DD-PBE0's 12 and 15% off (root mean squares). What follows is of the same method in oxides of In, Ga and Zn alone. We found no measured thermodynamic level or formation energy of this defect in an amorphous film, so those and their trends with composition are unchecked. In crystalline ZnO, r²SCAN makes H on an O site a shallow donor, as is observed. Five of hydrogen's harmonic wavenumbers in crystalline ZnO and In₂O₃ were 5.3% from measured ones in r²SCAN (root mean square, with the stretches' anharmonicity taken out), which just misses our bar of 5%. This defect's two were 8% low and 5% high. HSE06's gap of amorphous InGaZnO₄ is 21% under measured ones, and DD-PBE0's and HISS's are 8 to 9% over."}, {"for": ["In:Ga:Zn = 3:1:2, in cells of 168 atoms, cooled at 10 K/ps"], "about": "Plane-wave PAW DFT, in periodic amorphous cells of about 72 metal atoms that a learned potential quenched and r²SCAN relaxed. r²SCAN found the structures, and the hybrids are single points there. DD-PBE0 has 1/ε∞ of exact exchange, and HISS is a double range-separated hybrid. \"HSE06, relaxed\" is no single point, but has each structure converged again in HSE06. At each charge DFT relaxed starting structures about the site, and for a full shell that stayed there a learned potential proposed more. The lowest form at the site was taken, which needn't be the lowest in the cell. Where hops were searched, it then settled, step by step, into any lower minimum that it reaches with its electrons kept, either over less than 0.2 eV or, if that minimum is no hop away, by a way no higher than its lowest hop. Values are for the settled form unless they say otherwise. Only forms with the H on metal were searched, and a hydroxyl beside trapped electrons may lie lower. Further electrons count as the defect's if a metal within 4.2 Å of the H has a good share of them, so their trap may be a new bond beside it. Some starts at −1 moved metals or an O by 1 to 3 Å to make room for one, and how fast such a form arises is unknown. The learned potential followed up only the first round of those starts, and only where that gave a new or lower form. A formation energy has the Fermi level at the conduction edge, counts O from ½O₂ and H from ½H₂ at rest, and has Kumagai and Oba's correction for a charge's images. A level (q/q′) is the Fermi level at which those charges tie. Levels are counted from the same method's conduction edge in the perfect cell, with its atoms at rest, so a negative one is in the gap and a positive one in the band. A site that has no such form, as one that traps nothing, has no value. Two sites of a cell that give the same values, as where they lead to one form, count once. The methods share their sites, so they can agree on a difference that is only the sites' scatter, and the margin is only about one standard error of a difference. From each method's conduction edge, 29 levels lay on average 0.57 eV higher in r²SCAN than in the RPA with G₀W₀'s edge, and 0.40 higher in HSE06 (19 and 14% of G₀W₀'s gap). DD-PBE0's and HISS's differed from the RPA's by 2 and 5% of it (root mean squares), though their gaps are 17% wider. In a larger sample r²SCAN's offset from the RPA was about 60% greater in Ga₂O₃ than in In-rich films, and HSE06's 35% (from seven and eight levels), so both probably understate a fall in levels with Ga. Shallow forms may ionise in a larger cell, and are commonest in films with little Ga. We found no measured thermodynamic level or formation energy of this defect in an amorphous film, so those and their trends with composition are unchecked. In crystalline ZnO, r²SCAN makes H on an O site a shallow donor, as is observed. Five of hydrogen's harmonic wavenumbers in crystalline ZnO and In₂O₃ were 5.3% from measured ones in r²SCAN (root mean square, with the stretches' anharmonicity taken out), which just misses our bar of 5%. This defect's two were 8% low and 5% high. HSE06's gap of amorphous InGaZnO₄ is 21% under measured ones, and DD-PBE0's and HISS's are 8 to 9% over."}, {"for": ["In:W:Zn = 3:1:2, in cells of 155 atoms, cooled at 30 K/ps"], "about": "Plane-wave PAW DFT, in periodic amorphous cells of 52 to 72 metal atoms that a learned potential quenched and r²SCAN relaxed. r²SCAN found the structures, and the hybrids are single points there. DD-PBE0 has 1/ε∞ of exact exchange, and HISS is a double range-separated hybrid. \"HSE06, relaxed\" is no single point, but has each structure converged again in HSE06. At each charge DFT relaxed starting structures about the site, and for a full shell that stayed there a learned potential proposed more. The lowest form at the site was taken, which needn't be the lowest in the cell. Where hops were searched, it then settled, step by step, into any lower minimum that it reaches with its electrons kept, either over less than 0.2 eV or, if that minimum is no hop away, by a way no higher than its lowest hop. Values are for the settled form unless they say otherwise. No search was made for single electrons on one or two W ions, which r²SCAN may not hold. Only forms with the H on metal were searched, and a hydroxyl beside trapped electrons may lie lower, as one did by 1.1 eV in r²SCAN in a cell of amorphous SnO₂. Further electrons count as the defect's if a metal within 4.2 Å of the H has a good share of them, so their trap may be a new bond beside it. Some starts at −1 moved metals, an O or the H by 1 to 3 Å to make room for one, and how fast such a form arises is unknown. The learned potential followed up only the first round of those starts, and only where that gave a new or lower form. A formation energy has the Fermi level at the conduction edge, counts O from ½O₂ and H from ½H₂ at rest, and has Kumagai and Oba's correction for a charge's images. A level (q/q′) is the Fermi level at which those charges tie. Levels are counted from the same method's conduction edge in the perfect cell, with its atoms at rest, so a negative one is in the gap and a positive one in the band. A site that has no such form, as one that traps nothing, has no value. Two sites of a cell that give the same values, as where they lead to one form, count once. The methods share their sites, so they can agree on a difference that is only the sites' scatter, and the margin is only about one standard error of a difference. A random sample of defects was repeated, across some tens of amorphous oxides of In or Sn with various other cations. From each method's conduction edge, 136 levels lay on average 0.53 eV higher in r²SCAN than in the RPA with G₀W₀'s edge, and 0.38 higher in HSE06 (20 and 14% of G₀W₀'s gap). DD-PBE0's and HISS's differed from the RPA's by 2 and 4% of it (root mean squares), though their gaps are 19 and 23% wider. None of those was a one-electron level, or that of a hydroxyl's own search. Shallow forms may ionise in a larger cell. Nothing that this method gives for defects in this film has been checked against measurements. Against six measured amorphous oxides with Sn or Mg, HSE06's gaps were on average 31% too narrow, and HISS's and DD-PBE0's 12 and 15% off (root mean squares). What follows is of the same method in oxides of In, Ga and Zn alone. We found no measured thermodynamic level or formation energy of this defect in an amorphous film, so those and their trends with composition are unchecked. In crystalline ZnO, r²SCAN makes H on an O site a shallow donor, as is observed. Five of hydrogen's harmonic wavenumbers in crystalline ZnO and In₂O₃ were 5.3% from measured ones in r²SCAN (root mean square, with the stretches' anharmonicity taken out), which just misses our bar of 5%. This defect's two were 8% low and 5% high. HSE06's gap of amorphous InGaZnO₄ is 21% under measured ones, and DD-PBE0's and HISS's are 8 to 9% over."}], "members": [{"member": "In:Mg:Zn = 3:1:2, in cells of 162 atoms, cooled at 30 K/ps", "note": "Over 6 of 6 sites, with a standard error of about 0.23. It leaves out any site whose level is buried in the valence band in one of these methods, and so may be too shallow. At 4 of those 6 sites it rests on a form that is shallow in r²SCAN, with a filled level over the conduction edge or within 0.3 eV of it, and half or more of such forms ionised in a larger cell of an In–Ga–Zn oxide.", "r²SCAN": -0.12, "HSE06": -0.61, "DD-PBE0": -1.35, "HISS": -1.05, "HSE06, relaxed": -0.7}, {"member": "In:Al:Zn = 3:1:2, in cells of 154 atoms, cooled at 30 K/ps", "note": "Over 12 of 12 sites, with a standard error of about 0.05. It leaves out any site whose level is buried in the valence band in one of these methods, and so may be too shallow. At 6 of those 12 sites it rests on a form that is shallow in r²SCAN, with a filled level over the conduction edge or within 0.3 eV of it, and half or more of such forms ionised in a larger cell of an In–Ga–Zn oxide.", "r²SCAN": -0.31, "HSE06": -0.88, "DD-PBE0": -1.72, "HISS": -1.41, "HSE06, relaxed": -0.96}, {"member": "In:Ga:Zn = 3:1:2, in cells of 168 atoms, cooled at 10 K/ps", "note": "Over 20 of 21 sites, with a standard error of about 0.09. It leaves out any site whose level is buried in the valence band in one of these methods, and so may be too shallow. At 15 of those 20 sites it rests on a form that is shallow in r²SCAN, with a filled level over the conduction edge or within 0.3 eV of it, and half or more of such forms ionised in a larger cell.", "r²SCAN": -0.06, "HSE06": -0.58, "DD-PBE0": -1.3, "HISS": -1.06, "HSE06, relaxed": -0.71}, {"member": "In:Si:Zn = 3:1:2, in cells of 145 atoms, cooled at 30 K/ps", "note": "Over 10 of 12 sites, with a standard error of about 0.07. It leaves out any site whose level is buried in the valence band in one of these methods, and so may be too shallow. At 5 of those 10 sites it rests on a form that is shallow in r²SCAN, with a filled level over the conduction edge or within 0.3 eV of it, and half or more of such forms ionised in a larger cell of an In–Ga–Zn oxide.", "r²SCAN": -0.36, "HSE06": -0.95, "DD-PBE0": -1.85, "HISS": -1.48, "HSE06, relaxed": -1.02}, {"member": "In:Sn:Zn = 3:1:2, in cells of 145 atoms, cooled at 30 K/ps", "note": "Over 12 of 12 sites, with a standard error of about 0.10. It leaves out any site whose level is buried in the valence band in one of these methods, and so may be too shallow. At 11 of those 12 sites it rests on a form that is shallow in r²SCAN, with a filled level over the conduction edge or within 0.3 eV of it, and half or more of such forms ionised in a larger cell of an In–Ga–Zn oxide.", "r²SCAN": 0.08, "HSE06": -0.42, "DD-PBE0": -1.07, "HISS": -0.88, "HSE06, relaxed": -0.58}, {"member": "In:Hf:Zn = 3:1:2, in cells of 145 atoms, cooled at 30 K/ps", "note": "Over 12 of 12 sites, with a standard error of about 0.11. It leaves out any site whose level is buried in the valence band in one of these methods, and so may be too shallow. At 1 of those 12 sites it rests on a form that is shallow in r²SCAN, with a filled level over the conduction edge or within 0.3 eV of it, and half or more of such forms ionised in a larger cell of an In–Ga–Zn oxide.", "r²SCAN": -0.7, "HSE06": -1.28, "DD-PBE0": -1.97, "HISS": -1.8, "HSE06, relaxed": -1.33}, {"member": "In:W:Zn = 3:1:2, in cells of 155 atoms, cooled at 30 K/ps", "note": "Over 12 of 12 sites, with a standard error of about 0.11. It leaves out any site whose level is buried in the valence band in one of these methods, and so may be too shallow.", "r²SCAN": -1.0, "HSE06": -1.63, "DD-PBE0": -2.34, "HISS": -2.14, "HSE06, relaxed": -1.67}], "agreement": {"margin": 0.32, "all methods": {"on_each_member's_sign": {"agree": 3, "disagree": 0, "too_close_to_tell": 4}, "on_each_pair's_order": {"agree": 10, "disagree": 0, "too_close_to_tell": 11}}, "HSE06 against r²SCAN": {"on_each_member's_sign": {"agree": 3, "disagree": 0, "too_close_to_tell": 4}, "on_each_pair's_order": {"agree": 12, "disagree": 0, "too_close_to_tell": 9}, "mean_difference": -0.554, "mean_absolute_difference_as_percent_of_the_mean_size": 147.5, "mean_absolute_difference_in_changes_between_members_as_percent_of_their_mean_size": 13.9}, "DD-PBE0 against r²SCAN": {"on_each_member's_sign": {"agree": 3, "disagree": 0, "too_close_to_tell": 4}, "on_each_pair's_order": {"agree": 10, "disagree": 0, "too_close_to_tell": 11}, "mean_difference": -1.3, "mean_absolute_difference_as_percent_of_the_mean_size": 347.1, "mean_absolute_difference_in_changes_between_members_as_percent_of_their_mean_size": 31.1}, "HISS against r²SCAN": {"on_each_member's_sign": {"agree": 3, "disagree": 0, "too_close_to_tell": 4}, "on_each_pair's_order": {"agree": 11, "disagree": 0, "too_close_to_tell": 10}, "mean_difference": -1.05, "mean_absolute_difference_as_percent_of_the_mean_size": 279.5, "mean_absolute_difference_in_changes_between_members_as_percent_of_their_mean_size": 22.1}, "HSE06, relaxed against r²SCAN": {"on_each_member's_sign": {"agree": 3, "disagree": 0, "too_close_to_tell": 4}, "on_each_pair's_order": {"agree": 11, "disagree": 0, "too_close_to_tell": 10}, "mean_difference": -0.643, "mean_absolute_difference_as_percent_of_the_mean_size": 171.1, "mean_absolute_difference_in_changes_between_members_as_percent_of_their_mean_size": 7.1}}}, {"quantity": "the mean over sites of the energy of filling the same site's vacancy from H₂, from charge 0 to +1, for each H and with electrons at the conduction edge, in eV", "methods_and_checks": [{"for": ["In:Mg:Zn = 3:1:2, in cells of 162 atoms, cooled at 30 K/ps", "In:Al:Zn = 3:1:2, in cells of 154 atoms, cooled at 30 K/ps", "In:Si:Zn = 3:1:2, in cells of 145 atoms, cooled at 30 K/ps", "In:Sn:Zn = 3:1:2, in cells of 145 atoms, cooled at 30 K/ps", "In:Hf:Zn = 3:1:2, in cells of 145 atoms, cooled at 30 K/ps"], "about": "Plane-wave PAW DFT, in periodic amorphous cells of 52 to 72 metal atoms that a learned potential quenched and r²SCAN relaxed. r²SCAN found the structures, and the hybrids are single points there. DD-PBE0 has 1/ε∞ of exact exchange, and HISS is a double range-separated hybrid. \"HSE06, relaxed\" is no single point, but has each structure converged again in HSE06. At each charge DFT relaxed starting structures about the site, and for a full shell that stayed there a learned potential proposed more. The lowest form at the site was taken, which needn't be the lowest in the cell. Where hops were searched, it then settled, step by step, into any lower minimum that it reaches with its electrons kept, either over less than 0.2 eV or, if that minimum is no hop away, by a way no higher than its lowest hop. Values are for the settled form unless they say otherwise. Only forms with the H on metal were searched, and a hydroxyl beside trapped electrons may lie lower, as one did by 1.1 eV in r²SCAN in a cell of amorphous SnO₂. Further electrons count as the defect's if a metal within 4.2 Å of the H has a good share of them, so their trap may be a new bond beside it. Some starts at −1 moved metals, an O or the H by 1 to 3 Å to make room for one, and how fast such a form arises is unknown. The learned potential followed up only the first round of those starts, and only where that gave a new or lower form. A formation energy has the Fermi level at the conduction edge, counts O from ½O₂ and H from ½H₂ at rest, and has Kumagai and Oba's correction for a charge's images. A level (q/q′) is the Fermi level at which those charges tie. Levels are counted from the same method's conduction edge in the perfect cell, with its atoms at rest, so a negative one is in the gap and a positive one in the band. A site that has no such form, as one that traps nothing, has no value. Two sites of a cell that give the same values, as where they lead to one form, count once. The methods share their sites, so they can agree on a difference that is only the sites' scatter, and the margin is only about one standard error of a difference. A random sample of defects was repeated, across some tens of amorphous oxides of In or Sn with various other cations. From each method's conduction edge, 136 levels lay on average 0.53 eV higher in r²SCAN than in the RPA with G₀W₀'s edge, and 0.38 higher in HSE06 (20 and 14% of G₀W₀'s gap). DD-PBE0's and HISS's differed from the RPA's by 2 and 4% of it (root mean squares), though their gaps are 19 and 23% wider. None of those was a one-electron level, or that of a hydroxyl's own search. Shallow forms may ionise in a larger cell. Nothing that this method gives for defects in this film has been checked against measurements. Against six measured amorphous oxides with Sn or Mg, HSE06's gaps were on average 31% too narrow, and HISS's and DD-PBE0's 12 and 15% off (root mean squares). What follows is of the same method in oxides of In, Ga and Zn alone. We found no measured thermodynamic level or formation energy of this defect in an amorphous film, so those and their trends with composition are unchecked. In crystalline ZnO, r²SCAN makes H on an O site a shallow donor, as is observed. Five of hydrogen's harmonic wavenumbers in crystalline ZnO and In₂O₃ were 5.3% from measured ones in r²SCAN (root mean square, with the stretches' anharmonicity taken out), which just misses our bar of 5%. This defect's two were 8% low and 5% high. HSE06's gap of amorphous InGaZnO₄ is 21% under measured ones, and DD-PBE0's and HISS's are 8 to 9% over."}, {"for": ["In:Ga:Zn = 3:1:2, in cells of 168 atoms, cooled at 10 K/ps"], "about": "Plane-wave PAW DFT, in periodic amorphous cells of about 72 metal atoms that a learned potential quenched and r²SCAN relaxed. r²SCAN found the structures, and the hybrids are single points there. DD-PBE0 has 1/ε∞ of exact exchange, and HISS is a double range-separated hybrid. \"HSE06, relaxed\" is no single point, but has each structure converged again in HSE06. At each charge DFT relaxed starting structures about the site, and for a full shell that stayed there a learned potential proposed more. The lowest form at the site was taken, which needn't be the lowest in the cell. Where hops were searched, it then settled, step by step, into any lower minimum that it reaches with its electrons kept, either over less than 0.2 eV or, if that minimum is no hop away, by a way no higher than its lowest hop. Values are for the settled form unless they say otherwise. Only forms with the H on metal were searched, and a hydroxyl beside trapped electrons may lie lower. Further electrons count as the defect's if a metal within 4.2 Å of the H has a good share of them, so their trap may be a new bond beside it. Some starts at −1 moved metals or an O by 1 to 3 Å to make room for one, and how fast such a form arises is unknown. The learned potential followed up only the first round of those starts, and only where that gave a new or lower form. A formation energy has the Fermi level at the conduction edge, counts O from ½O₂ and H from ½H₂ at rest, and has Kumagai and Oba's correction for a charge's images. A level (q/q′) is the Fermi level at which those charges tie. Levels are counted from the same method's conduction edge in the perfect cell, with its atoms at rest, so a negative one is in the gap and a positive one in the band. A site that has no such form, as one that traps nothing, has no value. Two sites of a cell that give the same values, as where they lead to one form, count once. The methods share their sites, so they can agree on a difference that is only the sites' scatter, and the margin is only about one standard error of a difference. From each method's conduction edge, 29 levels lay on average 0.57 eV higher in r²SCAN than in the RPA with G₀W₀'s edge, and 0.40 higher in HSE06 (19 and 14% of G₀W₀'s gap). DD-PBE0's and HISS's differed from the RPA's by 2 and 5% of it (root mean squares), though their gaps are 17% wider. In a larger sample r²SCAN's offset from the RPA was about 60% greater in Ga₂O₃ than in In-rich films, and HSE06's 35% (from seven and eight levels), so both probably understate a fall in levels with Ga. Shallow forms may ionise in a larger cell, and are commonest in films with little Ga. We found no measured thermodynamic level or formation energy of this defect in an amorphous film, so those and their trends with composition are unchecked. In crystalline ZnO, r²SCAN makes H on an O site a shallow donor, as is observed. Five of hydrogen's harmonic wavenumbers in crystalline ZnO and In₂O₃ were 5.3% from measured ones in r²SCAN (root mean square, with the stretches' anharmonicity taken out), which just misses our bar of 5%. This defect's two were 8% low and 5% high. HSE06's gap of amorphous InGaZnO₄ is 21% under measured ones, and DD-PBE0's and HISS's are 8 to 9% over."}, {"for": ["In:W:Zn = 3:1:2, in cells of 155 atoms, cooled at 30 K/ps"], "about": "Plane-wave PAW DFT, in periodic amorphous cells of 52 to 72 metal atoms that a learned potential quenched and r²SCAN relaxed. r²SCAN found the structures, and the hybrids are single points there. DD-PBE0 has 1/ε∞ of exact exchange, and HISS is a double range-separated hybrid. \"HSE06, relaxed\" is no single point, but has each structure converged again in HSE06. At each charge DFT relaxed starting structures about the site, and for a full shell that stayed there a learned potential proposed more. The lowest form at the site was taken, which needn't be the lowest in the cell. Where hops were searched, it then settled, step by step, into any lower minimum that it reaches with its electrons kept, either over less than 0.2 eV or, if that minimum is no hop away, by a way no higher than its lowest hop. Values are for the settled form unless they say otherwise. No search was made for single electrons on one or two W ions, which r²SCAN may not hold. Only forms with the H on metal were searched, and a hydroxyl beside trapped electrons may lie lower, as one did by 1.1 eV in r²SCAN in a cell of amorphous SnO₂. Further electrons count as the defect's if a metal within 4.2 Å of the H has a good share of them, so their trap may be a new bond beside it. Some starts at −1 moved metals, an O or the H by 1 to 3 Å to make room for one, and how fast such a form arises is unknown. The learned potential followed up only the first round of those starts, and only where that gave a new or lower form. A formation energy has the Fermi level at the conduction edge, counts O from ½O₂ and H from ½H₂ at rest, and has Kumagai and Oba's correction for a charge's images. A level (q/q′) is the Fermi level at which those charges tie. Levels are counted from the same method's conduction edge in the perfect cell, with its atoms at rest, so a negative one is in the gap and a positive one in the band. A site that has no such form, as one that traps nothing, has no value. Two sites of a cell that give the same values, as where they lead to one form, count once. The methods share their sites, so they can agree on a difference that is only the sites' scatter, and the margin is only about one standard error of a difference. A random sample of defects was repeated, across some tens of amorphous oxides of In or Sn with various other cations. From each method's conduction edge, 136 levels lay on average 0.53 eV higher in r²SCAN than in the RPA with G₀W₀'s edge, and 0.38 higher in HSE06 (20 and 14% of G₀W₀'s gap). DD-PBE0's and HISS's differed from the RPA's by 2 and 4% of it (root mean squares), though their gaps are 19 and 23% wider. None of those was a one-electron level, or that of a hydroxyl's own search. Shallow forms may ionise in a larger cell. Nothing that this method gives for defects in this film has been checked against measurements. Against six measured amorphous oxides with Sn or Mg, HSE06's gaps were on average 31% too narrow, and HISS's and DD-PBE0's 12 and 15% off (root mean squares). What follows is of the same method in oxides of In, Ga and Zn alone. We found no measured thermodynamic level or formation energy of this defect in an amorphous film, so those and their trends with composition are unchecked. In crystalline ZnO, r²SCAN makes H on an O site a shallow donor, as is observed. Five of hydrogen's harmonic wavenumbers in crystalline ZnO and In₂O₃ were 5.3% from measured ones in r²SCAN (root mean square, with the stretches' anharmonicity taken out), which just misses our bar of 5%. This defect's two were 8% low and 5% high. HSE06's gap of amorphous InGaZnO₄ is 21% under measured ones, and DD-PBE0's and HISS's are 8 to 9% over."}], "members": [{"member": "In:Mg:Zn = 3:1:2, in cells of 162 atoms, cooled at 30 K/ps", "note": "Over 4 of 6 sites, with a standard error of about 0.23.", "r²SCAN": -0.47, "HSE06": -0.26, "DD-PBE0": 0.07, "HISS": -0.11, "HSE06, relaxed": -0.24}, {"member": "In:Al:Zn = 3:1:2, in cells of 154 atoms, cooled at 30 K/ps", "note": "Over 9 of 12 sites, with a standard error of about 0.21.", "r²SCAN": -0.77, "HSE06": -0.54, "DD-PBE0": -0.18, "HISS": -0.37}, {"member": "In:Ga:Zn = 3:1:2, in cells of 168 atoms, cooled at 10 K/ps", "note": "Over 14 of 21 sites, with a standard error of about 0.13.", "r²SCAN": -0.78, "HSE06": -0.56, "DD-PBE0": -0.25, "HISS": -0.4, "HSE06, relaxed": -0.52}, {"member": "In:Si:Zn = 3:1:2, in cells of 145 atoms, cooled at 30 K/ps", "note": "Over 7 of 12 sites, with a standard error of about 0.23.", "r²SCAN": -0.49, "HSE06": -0.23, "DD-PBE0": 0.16, "HISS": -0.04, "HSE06, relaxed": -0.19}, {"member": "In:Sn:Zn = 3:1:2, in cells of 145 atoms, cooled at 30 K/ps", "note": "Over 8 of 12 sites, with a standard error of about 0.13.", "r²SCAN": -0.8, "HSE06": -0.63, "DD-PBE0": -0.35, "HISS": -0.53, "HSE06, relaxed": -0.59}, {"member": "In:Hf:Zn = 3:1:2, in cells of 145 atoms, cooled at 30 K/ps", "note": "Over 9 of 12 sites, with a standard error of about 0.18.", "r²SCAN": -0.56, "HSE06": -0.33, "DD-PBE0": -0.02, "HISS": -0.16, "HSE06, relaxed": -0.29}, {"member": "In:W:Zn = 3:1:2, in cells of 155 atoms, cooled at 30 K/ps", "note": "Over 8 of 12 sites, with a standard error of about 0.11.", "r²SCAN": -0.04, "HSE06": 0.26, "DD-PBE0": 0.59, "HISS": 0.5, "HSE06, relaxed": 0.28}], "agreement": {"margin": 0.33, "all methods": {"on_each_member's_sign": {"agree": 1, "disagree": 0, "too_close_to_tell": 6}, "on_each_pair's_order": {"agree": 6, "disagree": 0, "too_close_to_tell": 15}}, "HSE06 against r²SCAN": {"on_each_member's_sign": {"agree": 3, "disagree": 0, "too_close_to_tell": 4}, "on_each_pair's_order": {"agree": 6, "disagree": 0, "too_close_to_tell": 15}, "mean_difference": 0.231, "mean_absolute_difference_as_percent_of_the_mean_size": 41.4, "mean_absolute_difference_in_changes_between_members_as_percent_of_their_mean_size": null}, "DD-PBE0 against r²SCAN": {"on_each_member's_sign": {"agree": 1, "disagree": 0, "too_close_to_tell": 6}, "on_each_pair's_order": {"agree": 6, "disagree": 0, "too_close_to_tell": 15}, "mean_difference": 0.561, "mean_absolute_difference_as_percent_of_the_mean_size": 100.5, "mean_absolute_difference_in_changes_between_members_as_percent_of_their_mean_size": null}, "HISS against r²SCAN": {"on_each_member's_sign": {"agree": 3, "disagree": 0, "too_close_to_tell": 4}, "on_each_pair's_order": {"agree": 6, "disagree": 0, "too_close_to_tell": 15}, "mean_difference": 0.4, "mean_absolute_difference_as_percent_of_the_mean_size": 71.6, "mean_absolute_difference_in_changes_between_members_as_percent_of_their_mean_size": null}, "HSE06, relaxed against r²SCAN": {"on_each_member's_sign": {"agree": 2, "disagree": 0, "too_close_to_tell": 4}, "on_each_pair's_order": {"agree": 5, "disagree": 0, "too_close_to_tell": 10}, "mean_difference": 0.265, "mean_absolute_difference_as_percent_of_the_mean_size": 50.6, "mean_absolute_difference_in_changes_between_members_as_percent_of_their_mean_size": null}}}, {"quantity": "the mean over sites of the energy of filling the same site's vacancy from H₂, from charge +2 to +1, for each H and with electrons at the conduction edge, in eV", "methods_and_checks": [{"for": ["In:Mg:Zn = 3:1:2, in cells of 162 atoms, cooled at 30 K/ps", "In:Al:Zn = 3:1:2, in cells of 154 atoms, cooled at 30 K/ps", "In:Si:Zn = 3:1:2, in cells of 145 atoms, cooled at 30 K/ps", "In:Sn:Zn = 3:1:2, in cells of 145 atoms, cooled at 30 K/ps", "In:Hf:Zn = 3:1:2, in cells of 145 atoms, cooled at 30 K/ps"], "about": "Plane-wave PAW DFT, in periodic amorphous cells of 52 to 72 metal atoms that a learned potential quenched and r²SCAN relaxed. r²SCAN found the structures, and the hybrids are single points there. DD-PBE0 has 1/ε∞ of exact exchange, and HISS is a double range-separated hybrid. \"HSE06, relaxed\" is no single point, but has each structure converged again in HSE06. At each charge DFT relaxed starting structures about the site, and for a full shell that stayed there a learned potential proposed more. The lowest form at the site was taken, which needn't be the lowest in the cell. Where hops were searched, it then settled, step by step, into any lower minimum that it reaches with its electrons kept, either over less than 0.2 eV or, if that minimum is no hop away, by a way no higher than its lowest hop. Values are for the settled form unless they say otherwise. Only forms with the H on metal were searched, and a hydroxyl beside trapped electrons may lie lower, as one did by 1.1 eV in r²SCAN in a cell of amorphous SnO₂. Further electrons count as the defect's if a metal within 4.2 Å of the H has a good share of them, so their trap may be a new bond beside it. Some starts at −1 moved metals, an O or the H by 1 to 3 Å to make room for one, and how fast such a form arises is unknown. The learned potential followed up only the first round of those starts, and only where that gave a new or lower form. A formation energy has the Fermi level at the conduction edge, counts O from ½O₂ and H from ½H₂ at rest, and has Kumagai and Oba's correction for a charge's images. A level (q/q′) is the Fermi level at which those charges tie. Levels are counted from the same method's conduction edge in the perfect cell, with its atoms at rest, so a negative one is in the gap and a positive one in the band. A site that has no such form, as one that traps nothing, has no value. Two sites of a cell that give the same values, as where they lead to one form, count once. The methods share their sites, so they can agree on a difference that is only the sites' scatter, and the margin is only about one standard error of a difference. A random sample of defects was repeated, across some tens of amorphous oxides of In or Sn with various other cations. From each method's conduction edge, 136 levels lay on average 0.53 eV higher in r²SCAN than in the RPA with G₀W₀'s edge, and 0.38 higher in HSE06 (20 and 14% of G₀W₀'s gap). DD-PBE0's and HISS's differed from the RPA's by 2 and 4% of it (root mean squares), though their gaps are 19 and 23% wider. None of those was a one-electron level, or that of a hydroxyl's own search. Shallow forms may ionise in a larger cell. Nothing that this method gives for defects in this film has been checked against measurements. Against six measured amorphous oxides with Sn or Mg, HSE06's gaps were on average 31% too narrow, and HISS's and DD-PBE0's 12 and 15% off (root mean squares). What follows is of the same method in oxides of In, Ga and Zn alone. We found no measured thermodynamic level or formation energy of this defect in an amorphous film, so those and their trends with composition are unchecked. In crystalline ZnO, r²SCAN makes H on an O site a shallow donor, as is observed. Five of hydrogen's harmonic wavenumbers in crystalline ZnO and In₂O₃ were 5.3% from measured ones in r²SCAN (root mean square, with the stretches' anharmonicity taken out), which just misses our bar of 5%. This defect's two were 8% low and 5% high. HSE06's gap of amorphous InGaZnO₄ is 21% under measured ones, and DD-PBE0's and HISS's are 8 to 9% over."}, {"for": ["In:Ga:Zn = 3:1:2, in cells of 168 atoms, cooled at 10 K/ps"], "about": "Plane-wave PAW DFT, in periodic amorphous cells of about 72 metal atoms that a learned potential quenched and r²SCAN relaxed. r²SCAN found the structures, and the hybrids are single points there. DD-PBE0 has 1/ε∞ of exact exchange, and HISS is a double range-separated hybrid. \"HSE06, relaxed\" is no single point, but has each structure converged again in HSE06. At each charge DFT relaxed starting structures about the site, and for a full shell that stayed there a learned potential proposed more. The lowest form at the site was taken, which needn't be the lowest in the cell. Where hops were searched, it then settled, step by step, into any lower minimum that it reaches with its electrons kept, either over less than 0.2 eV or, if that minimum is no hop away, by a way no higher than its lowest hop. Values are for the settled form unless they say otherwise. Only forms with the H on metal were searched, and a hydroxyl beside trapped electrons may lie lower. Further electrons count as the defect's if a metal within 4.2 Å of the H has a good share of them, so their trap may be a new bond beside it. Some starts at −1 moved metals or an O by 1 to 3 Å to make room for one, and how fast such a form arises is unknown. The learned potential followed up only the first round of those starts, and only where that gave a new or lower form. A formation energy has the Fermi level at the conduction edge, counts O from ½O₂ and H from ½H₂ at rest, and has Kumagai and Oba's correction for a charge's images. A level (q/q′) is the Fermi level at which those charges tie. Levels are counted from the same method's conduction edge in the perfect cell, with its atoms at rest, so a negative one is in the gap and a positive one in the band. A site that has no such form, as one that traps nothing, has no value. Two sites of a cell that give the same values, as where they lead to one form, count once. The methods share their sites, so they can agree on a difference that is only the sites' scatter, and the margin is only about one standard error of a difference. From each method's conduction edge, 29 levels lay on average 0.57 eV higher in r²SCAN than in the RPA with G₀W₀'s edge, and 0.40 higher in HSE06 (19 and 14% of G₀W₀'s gap). DD-PBE0's and HISS's differed from the RPA's by 2 and 5% of it (root mean squares), though their gaps are 17% wider. In a larger sample r²SCAN's offset from the RPA was about 60% greater in Ga₂O₃ than in In-rich films, and HSE06's 35% (from seven and eight levels), so both probably understate a fall in levels with Ga. Shallow forms may ionise in a larger cell, and are commonest in films with little Ga. We found no measured thermodynamic level or formation energy of this defect in an amorphous film, so those and their trends with composition are unchecked. In crystalline ZnO, r²SCAN makes H on an O site a shallow donor, as is observed. Five of hydrogen's harmonic wavenumbers in crystalline ZnO and In₂O₃ were 5.3% from measured ones in r²SCAN (root mean square, with the stretches' anharmonicity taken out), which just misses our bar of 5%. This defect's two were 8% low and 5% high. HSE06's gap of amorphous InGaZnO₄ is 21% under measured ones, and DD-PBE0's and HISS's are 8 to 9% over."}, {"for": ["In:W:Zn = 3:1:2, in cells of 155 atoms, cooled at 30 K/ps"], "about": "Plane-wave PAW DFT, in periodic amorphous cells of 52 to 72 metal atoms that a learned potential quenched and r²SCAN relaxed. r²SCAN found the structures, and the hybrids are single points there. DD-PBE0 has 1/ε∞ of exact exchange, and HISS is a double range-separated hybrid. \"HSE06, relaxed\" is no single point, but has each structure converged again in HSE06. At each charge DFT relaxed starting structures about the site, and for a full shell that stayed there a learned potential proposed more. The lowest form at the site was taken, which needn't be the lowest in the cell. Where hops were searched, it then settled, step by step, into any lower minimum that it reaches with its electrons kept, either over less than 0.2 eV or, if that minimum is no hop away, by a way no higher than its lowest hop. Values are for the settled form unless they say otherwise. No search was made for single electrons on one or two W ions, which r²SCAN may not hold. Only forms with the H on metal were searched, and a hydroxyl beside trapped electrons may lie lower, as one did by 1.1 eV in r²SCAN in a cell of amorphous SnO₂. Further electrons count as the defect's if a metal within 4.2 Å of the H has a good share of them, so their trap may be a new bond beside it. Some starts at −1 moved metals, an O or the H by 1 to 3 Å to make room for one, and how fast such a form arises is unknown. The learned potential followed up only the first round of those starts, and only where that gave a new or lower form. A formation energy has the Fermi level at the conduction edge, counts O from ½O₂ and H from ½H₂ at rest, and has Kumagai and Oba's correction for a charge's images. A level (q/q′) is the Fermi level at which those charges tie. Levels are counted from the same method's conduction edge in the perfect cell, with its atoms at rest, so a negative one is in the gap and a positive one in the band. A site that has no such form, as one that traps nothing, has no value. Two sites of a cell that give the same values, as where they lead to one form, count once. The methods share their sites, so they can agree on a difference that is only the sites' scatter, and the margin is only about one standard error of a difference. A random sample of defects was repeated, across some tens of amorphous oxides of In or Sn with various other cations. From each method's conduction edge, 136 levels lay on average 0.53 eV higher in r²SCAN than in the RPA with G₀W₀'s edge, and 0.38 higher in HSE06 (20 and 14% of G₀W₀'s gap). DD-PBE0's and HISS's differed from the RPA's by 2 and 4% of it (root mean squares), though their gaps are 19 and 23% wider. None of those was a one-electron level, or that of a hydroxyl's own search. Shallow forms may ionise in a larger cell. Nothing that this method gives for defects in this film has been checked against measurements. Against six measured amorphous oxides with Sn or Mg, HSE06's gaps were on average 31% too narrow, and HISS's and DD-PBE0's 12 and 15% off (root mean squares). What follows is of the same method in oxides of In, Ga and Zn alone. We found no measured thermodynamic level or formation energy of this defect in an amorphous film, so those and their trends with composition are unchecked. In crystalline ZnO, r²SCAN makes H on an O site a shallow donor, as is observed. Five of hydrogen's harmonic wavenumbers in crystalline ZnO and In₂O₃ were 5.3% from measured ones in r²SCAN (root mean square, with the stretches' anharmonicity taken out), which just misses our bar of 5%. This defect's two were 8% low and 5% high. HSE06's gap of amorphous InGaZnO₄ is 21% under measured ones, and DD-PBE0's and HISS's are 8 to 9% over."}], "members": [{"member": "In:Mg:Zn = 3:1:2, in cells of 162 atoms, cooled at 30 K/ps", "note": "Over 4 of 6 sites, with a standard error of about 0.31.", "r²SCAN": -0.16, "HSE06": -0.28, "DD-PBE0": -0.65, "HISS": -0.67, "HSE06, relaxed": -0.32}, {"member": "In:Al:Zn = 3:1:2, in cells of 154 atoms, cooled at 30 K/ps", "note": "Over 8 of 12 sites, with a standard error of about 0.18.", "r²SCAN": -0.01, "HSE06": -0.16, "DD-PBE0": -0.57, "HISS": -0.58, "HSE06, relaxed": -0.19}, {"member": "In:Ga:Zn = 3:1:2, in cells of 168 atoms, cooled at 10 K/ps", "note": "Over 17 of 21 sites, with a standard error of about 0.12.", "r²SCAN": -0.05, "HSE06": -0.15, "DD-PBE0": -0.5, "HISS": -0.55, "HSE06, relaxed": -0.19}, {"member": "In:Si:Zn = 3:1:2, in cells of 145 atoms, cooled at 30 K/ps", "note": "Over 8 of 12 sites, with a standard error of about 0.13.", "r²SCAN": -0.35, "HSE06": -0.5, "DD-PBE0": -0.96, "HISS": -0.97, "HSE06, relaxed": -0.53}, {"member": "In:Sn:Zn = 3:1:2, in cells of 145 atoms, cooled at 30 K/ps", "note": "Over 10 of 12 sites, with a standard error of about 0.12.", "r²SCAN": 0.13, "HSE06": -0.03, "DD-PBE0": -0.35, "HISS": -0.52}, {"member": "In:Hf:Zn = 3:1:2, in cells of 145 atoms, cooled at 30 K/ps", "note": "Over 8 of 12 sites, with a standard error of about 0.13.", "r²SCAN": -0.27, "HSE06": -0.45, "DD-PBE0": -0.78, "HISS": -0.95, "HSE06, relaxed": -0.47}, {"member": "In:W:Zn = 3:1:2, in cells of 155 atoms, cooled at 30 K/ps", "note": "Over 7 of 12 sites, with a standard error of about 0.21.", "r²SCAN": -0.57, "HSE06": -0.79, "DD-PBE0": -1.14, "HISS": -1.23, "HSE06, relaxed": -0.82}], "agreement": {"margin": 0.44, "all methods": {"on_each_member's_sign": {"agree": 1, "disagree": 0, "too_close_to_tell": 6}, "on_each_pair's_order": {"agree": 4, "disagree": 0, "too_close_to_tell": 17}}, "HSE06 against r²SCAN": {"on_each_member's_sign": {"agree": 1, "disagree": 0, "too_close_to_tell": 6}, "on_each_pair's_order": {"agree": 4, "disagree": 0, "too_close_to_tell": 17}, "mean_difference": -0.154, "mean_absolute_difference_as_percent_of_the_mean_size": null, "mean_absolute_difference_in_changes_between_members_as_percent_of_their_mean_size": null}, "DD-PBE0 against r²SCAN": {"on_each_member's_sign": {"agree": 1, "disagree": 0, "too_close_to_tell": 6}, "on_each_pair's_order": {"agree": 4, "disagree": 0, "too_close_to_tell": 17}, "mean_difference": -0.524, "mean_absolute_difference_as_percent_of_the_mean_size": null, "mean_absolute_difference_in_changes_between_members_as_percent_of_their_mean_size": null}, "HISS against r²SCAN": {"on_each_member's_sign": {"agree": 1, "disagree": 0, "too_close_to_tell": 6}, "on_each_pair's_order": {"agree": 4, "disagree": 0, "too_close_to_tell": 17}, "mean_difference": -0.599, "mean_absolute_difference_as_percent_of_the_mean_size": null, "mean_absolute_difference_in_changes_between_members_as_percent_of_their_mean_size": null}, "HSE06, relaxed against r²SCAN": {"on_each_member's_sign": {"agree": 1, "disagree": 0, "too_close_to_tell": 5}, "on_each_pair's_order": {"agree": 2, "disagree": 0, "too_close_to_tell": 13}, "mean_difference": -0.185, "mean_absolute_difference_as_percent_of_the_mean_size": null, "mean_absolute_difference_in_changes_between_members_as_percent_of_their_mean_size": null}}}, {"quantity": "the mean over sites of the barrier of the lowest hop found at charge +1 (from H on metal to a hydroxyl), in eV", "methods_and_checks": [{"for": ["In:Mg:Zn = 3:1:2, in cells of 162 atoms, cooled at 30 K/ps", "In:Al:Zn = 3:1:2, in cells of 154 atoms, cooled at 30 K/ps", "In:Si:Zn = 3:1:2, in cells of 145 atoms, cooled at 30 K/ps", "In:Sn:Zn = 3:1:2, in cells of 145 atoms, cooled at 30 K/ps", "In:Hf:Zn = 3:1:2, in cells of 145 atoms, cooled at 30 K/ps"], "about": "Plane-wave PAW DFT, in periodic amorphous cells of 52 to 72 metal atoms that a learned potential quenched and r²SCAN relaxed. r²SCAN found the structures, and the hybrids are single points there. DD-PBE0 has 1/ε∞ of exact exchange, and HISS is a double range-separated hybrid. \"HSE06, relaxed\" is no single point, but has each structure converged again in HSE06. At each charge DFT relaxed starting structures about the site, and for a full shell that stayed there a learned potential proposed more. The lowest form at the site was taken, which needn't be the lowest in the cell. Where hops were searched, it then settled, step by step, into any lower minimum that it reaches with its electrons kept, either over less than 0.2 eV or, if that minimum is no hop away, by a way no higher than its lowest hop. Values are for the settled form unless they say otherwise. Only forms with the H on metal were searched, and a hydroxyl beside trapped electrons may lie lower, as one did by 1.1 eV in r²SCAN in a cell of amorphous SnO₂. Further electrons count as the defect's if a metal within 4.2 Å of the H has a good share of them, so their trap may be a new bond beside it. Some starts at −1 moved metals, an O or the H by 1 to 3 Å to make room for one, and how fast such a form arises is unknown. The learned potential followed up only the first round of those starts, and only where that gave a new or lower form. A hop moves an O or H by over 1.5 Å to another site, or changes what an H is bonded to. It keeps any trapped electrons at every minimum and saddle on its way, and in r²SCAN has a barrier back of at least 0.15 eV. Its barrier is r²SCAN's highest saddle over the start, with no zero-point energy or correction for images. Where it has several, those within 0.1 eV of that one were tested too, and some lower ones, as where its prefactor is large. Its rate adds the waiting time over any of them that lengthens the wait by a quarter or more in some method. An untested one may still be the slowest. A rate is along that one way, and counts no time in any minimum but the start. A hop's end may fall further. A single hop may be undone, so these aren't the activation energies of diffusion. A hop is a site's lowest of its sort in r²SCAN, even where the defect would sooner ionise. A site has no value where none of that sort was converged, and may have none where its search suggests a lower one, so those that have one needn't be typical. Nor has it one in a method in which the hop is shallow, with a filled level at its start or a counted saddle over the conduction edge or within 0.3 eV of it. Two sites of a cell that give the same values, as where they lead to one form, count once. The methods share their sites, so they can agree on a difference that is only the sites' scatter, and the margin is only about one standard error of a difference. A random sample of defects was repeated, across some tens of amorphous oxides of In or Sn with various other cations. Against the RPA at the same structures, 227 barriers differed by 14% of their mean in r²SCAN, 8% in HSE06, 7% in DD-PBE0 and 18% in HISS (root mean squares). On average r²SCAN's were 7% lower, and HISS's 7% higher. The following tests are of the same methods in amorphous In–Ga–Zn oxides, and not in this film. Converged again in cells eight times as large, in r²SCAN at the lower cutoff, 61 barriers moved by 0.10 eV (root mean square; 12% of their mean), and most where the defect rearranges the film widely. Nine more had saddles whose filled level lay over r²SCAN's conduction edge or within 0.3 eV of it, and at least four of those ionised. Even with their electrons kept at the defect, the nine fell by 25% on average (17% in HSE06 at those structures), and two by over 75%. Nothing that this method gives for defects in this film has been checked against measurements. Against six measured amorphous oxides with Sn or Mg, HSE06's gaps were on average 31% too narrow, and HISS's and DD-PBE0's 12 and 15% off (root mean squares). What follows is of the same method in oxides of In, Ga and Zn alone. We found no measured barrier or rate that is known to be this defect's, so these values are unchecked. Models of films' anneals and transistors' drift that were built on like calculations have missed their tests against measurements."}, {"for": ["In:Ga:Zn = 3:1:2, in cells of 168 atoms, cooled at 10 K/ps"], "about": "Plane-wave PAW DFT, in periodic amorphous cells of about 72 metal atoms that a learned potential quenched and r²SCAN relaxed. r²SCAN found the structures, and the hybrids are single points there. DD-PBE0 has 1/ε∞ of exact exchange, and HISS is a double range-separated hybrid. \"HSE06, relaxed\" is no single point, but has each structure converged again in HSE06. At each charge DFT relaxed starting structures about the site, and for a full shell that stayed there a learned potential proposed more. The lowest form at the site was taken, which needn't be the lowest in the cell. Where hops were searched, it then settled, step by step, into any lower minimum that it reaches with its electrons kept, either over less than 0.2 eV or, if that minimum is no hop away, by a way no higher than its lowest hop. Values are for the settled form unless they say otherwise. Only forms with the H on metal were searched, and a hydroxyl beside trapped electrons may lie lower. Further electrons count as the defect's if a metal within 4.2 Å of the H has a good share of them, so their trap may be a new bond beside it. Some starts at −1 moved metals or an O by 1 to 3 Å to make room for one, and how fast such a form arises is unknown. The learned potential followed up only the first round of those starts, and only where that gave a new or lower form. A hop moves an O or H by over 1.5 Å to another site, or changes what an H is bonded to. It keeps any trapped electrons at every minimum and saddle on its way, and in r²SCAN has a barrier back of at least 0.15 eV. Its barrier is r²SCAN's highest saddle over the start, with no zero-point energy or correction for images. Where it has several, those within 0.1 eV of that one were tested too, and some lower ones, as where its prefactor is large. Its rate adds the waiting time over any of them that lengthens the wait by a quarter or more in some method. An untested one may still be the slowest. A rate is along that one way, and counts no time in any minimum but the start. A hop's end may fall further. A single hop may be undone, so these aren't the activation energies of diffusion. A hop is a site's lowest of its sort in r²SCAN, even where the defect would sooner ionise. A site has no value where none of that sort was converged, and may have none where its search suggests a lower one, so those that have one needn't be typical. Nor has it one in a method in which the hop is shallow, with a filled level at its start or a counted saddle over the conduction edge or within 0.3 eV of it. Two sites of a cell that give the same values, as where they lead to one form, count once. The methods share their sites, so they can agree on a difference that is only the sites' scatter, and the margin is only about one standard error of a difference. Against the RPA at the same structures, 36 barriers of defects with H were on average 12% lower in r²SCAN, and 7 to 8% in HSE06 and DD-PBE0, while HISS's scattered by 12%. For 24 of bare vacancies, the root mean square difference was 5% in HSE06 and DD-PBE0, 10% in r²SCAN and 14% in HISS. Converged again in cells eight times as large, in r²SCAN at the lower cutoff, 61 barriers moved by 0.10 eV (root mean square; 12% of their mean), and most where the defect rearranges the film widely. Nine more had saddles whose filled level lay over r²SCAN's conduction edge or within 0.3 eV of it, and at least four of those ionised. Even with their electrons kept at the defect, the nine fell by 25% on average (17% in HSE06 at those structures), and two by over 75%. We found no measured barrier or rate that is known to be this defect's, so these values are unchecked. Models of films' anneals and transistors' drift that were built on like calculations have missed their tests against measurements."}, {"for": ["In:W:Zn = 3:1:2, in cells of 155 atoms, cooled at 30 K/ps"], "about": "Plane-wave PAW DFT, in periodic amorphous cells of 52 to 72 metal atoms that a learned potential quenched and r²SCAN relaxed. r²SCAN found the structures, and the hybrids are single points there. DD-PBE0 has 1/ε∞ of exact exchange, and HISS is a double range-separated hybrid. \"HSE06, relaxed\" is no single point, but has each structure converged again in HSE06. At each charge DFT relaxed starting structures about the site, and for a full shell that stayed there a learned potential proposed more. The lowest form at the site was taken, which needn't be the lowest in the cell. Where hops were searched, it then settled, step by step, into any lower minimum that it reaches with its electrons kept, either over less than 0.2 eV or, if that minimum is no hop away, by a way no higher than its lowest hop. Values are for the settled form unless they say otherwise. No search was made for single electrons on one or two W ions, which r²SCAN may not hold. Only forms with the H on metal were searched, and a hydroxyl beside trapped electrons may lie lower, as one did by 1.1 eV in r²SCAN in a cell of amorphous SnO₂. Further electrons count as the defect's if a metal within 4.2 Å of the H has a good share of them, so their trap may be a new bond beside it. Some starts at −1 moved metals, an O or the H by 1 to 3 Å to make room for one, and how fast such a form arises is unknown. The learned potential followed up only the first round of those starts, and only where that gave a new or lower form. A hop moves an O or H by over 1.5 Å to another site, or changes what an H is bonded to. It keeps any trapped electrons at every minimum and saddle on its way, and in r²SCAN has a barrier back of at least 0.15 eV. Its barrier is r²SCAN's highest saddle over the start, with no zero-point energy or correction for images. Where it has several, those within 0.1 eV of that one were tested too, and some lower ones, as where its prefactor is large. Its rate adds the waiting time over any of them that lengthens the wait by a quarter or more in some method. An untested one may still be the slowest. A rate is along that one way, and counts no time in any minimum but the start. A hop's end may fall further. A single hop may be undone, so these aren't the activation energies of diffusion. A hop is a site's lowest of its sort in r²SCAN, even where the defect would sooner ionise. A site has no value where none of that sort was converged, and may have none where its search suggests a lower one, so those that have one needn't be typical. Nor has it one in a method in which the hop is shallow, with a filled level at its start or a counted saddle over the conduction edge or within 0.3 eV of it. Two sites of a cell that give the same values, as where they lead to one form, count once. The methods share their sites, so they can agree on a difference that is only the sites' scatter, and the margin is only about one standard error of a difference. A random sample of defects was repeated, across some tens of amorphous oxides of In or Sn with various other cations. Against the RPA at the same structures, 227 barriers differed by 14% of their mean in r²SCAN, 8% in HSE06, 7% in DD-PBE0 and 18% in HISS (root mean squares). On average r²SCAN's were 7% lower, and HISS's 7% higher. The following tests are of the same methods in amorphous In–Ga–Zn oxides, and not in this film. Converged again in cells eight times as large, in r²SCAN at the lower cutoff, 61 barriers moved by 0.10 eV (root mean square; 12% of their mean), and most where the defect rearranges the film widely. Nine more had saddles whose filled level lay over r²SCAN's conduction edge or within 0.3 eV of it, and at least four of those ionised. Even with their electrons kept at the defect, the nine fell by 25% on average (17% in HSE06 at those structures), and two by over 75%. Nothing that this method gives for defects in this film has been checked against measurements. Against six measured amorphous oxides with Sn or Mg, HSE06's gaps were on average 31% too narrow, and HISS's and DD-PBE0's 12 and 15% off (root mean squares). What follows is of the same method in oxides of In, Ga and Zn alone. We found no measured barrier or rate that is known to be this defect's, so these values are unchecked. Models of films' anneals and transistors' drift that were built on like calculations have missed their tests against measurements."}], "members": [{"member": "In:Mg:Zn = 3:1:2, in cells of 162 atoms, cooled at 30 K/ps", "note": "Over 4 of 6 sites, with a standard error of about 0.19.", "r²SCAN": 0.97, "HSE06": 0.97, "DD-PBE0": 0.99, "HISS": 1.13, "HSE06, relaxed": 0.97}, {"member": "In:Al:Zn = 3:1:2, in cells of 154 atoms, cooled at 30 K/ps", "note": "Over 11 of 12 sites, with a standard error of about 0.16. In r²SCAN the defect would probably ionise first at 1 of them.", "r²SCAN": 1.08, "HSE06": 1.11, "DD-PBE0": 1.15, "HISS": 1.31, "HSE06, relaxed": 1.11}, {"member": "In:Ga:Zn = 3:1:2, in cells of 168 atoms, cooled at 10 K/ps", "note": "Over 17 of 21 sites, with a standard error of about 0.11. In r²SCAN the defect would probably ionise first at 5 of them.", "r²SCAN": 1.25, "HSE06": 1.28, "DD-PBE0": 1.3, "HISS": 1.47, "HSE06, relaxed": 1.27}, {"member": "In:Si:Zn = 3:1:2, in cells of 145 atoms, cooled at 30 K/ps", "note": "Over 12 of 12 sites, with a standard error of about 0.09.", "r²SCAN": 1.07, "HSE06": 1.1, "DD-PBE0": 1.15, "HISS": 1.34, "HSE06, relaxed": 1.1}, {"member": "In:Sn:Zn = 3:1:2, in cells of 145 atoms, cooled at 30 K/ps", "note": "Over 7 of 12 sites, with a standard error of about 0.19. In r²SCAN the defect would probably ionise first at 1 of them.", "r²SCAN": 1.07, "HSE06": 1.11, "DD-PBE0": 1.12, "HISS": 1.31, "HSE06, relaxed": 1.12}, {"member": "In:Hf:Zn = 3:1:2, in cells of 145 atoms, cooled at 30 K/ps", "note": "Over 9 of 12 sites, with a standard error of about 0.10.", "r²SCAN": 1.33, "HSE06": 1.39, "DD-PBE0": 1.4, "HISS": 1.63, "HSE06, relaxed": 1.39}, {"member": "In:W:Zn = 3:1:2, in cells of 155 atoms, cooled at 30 K/ps", "note": "Over 12 of 12 sites, with a standard error of about 0.06.", "r²SCAN": 1.02, "HSE06": 1.08, "DD-PBE0": 1.09, "HISS": 1.28, "HSE06, relaxed": 1.08}], "agreement": {"margin": 0.27, "all methods": {"on_each_member's_sign": {"agree": 7, "disagree": 0}, "on_each_pair's_order": {"agree": 3, "disagree": 0, "too_close_to_tell": 18}}, "HSE06 against r²SCAN": {"on_each_member's_sign": {"agree": 7, "disagree": 0}, "on_each_pair's_order": {"agree": 3, "disagree": 0, "too_close_to_tell": 18}, "mean_difference": 0.0357, "mean_absolute_difference_as_percent_of_the_mean_size": 3.2, "mean_absolute_difference_in_changes_between_members_as_percent_of_their_mean_size": null}, "DD-PBE0 against r²SCAN": {"on_each_member's_sign": {"agree": 7, "disagree": 0}, "on_each_pair's_order": {"agree": 3, "disagree": 0, "too_close_to_tell": 18}, "mean_difference": 0.0586, "mean_absolute_difference_as_percent_of_the_mean_size": 5.3, "mean_absolute_difference_in_changes_between_members_as_percent_of_their_mean_size": null}, "HISS against r²SCAN": {"on_each_member's_sign": {"agree": 7, "disagree": 0}, "on_each_pair's_order": {"agree": 3, "disagree": 0, "too_close_to_tell": 18}, "mean_difference": 0.24, "mean_absolute_difference_as_percent_of_the_mean_size": 21.6, "mean_absolute_difference_in_changes_between_members_as_percent_of_their_mean_size": null}, "HSE06, relaxed against r²SCAN": {"on_each_member's_sign": {"agree": 7, "disagree": 0}, "on_each_pair's_order": {"agree": 3, "disagree": 0, "too_close_to_tell": 18}, "mean_difference": 0.0357, "mean_absolute_difference_as_percent_of_the_mean_size": 3.2, "mean_absolute_difference_in_changes_between_members_as_percent_of_their_mean_size": null}}}, {"quantity": "the mean over sites of log10 of the rate per second of the lowest hop found at charge +1 (from H on metal to a hydroxyl), at 400 °C", "methods_and_checks": [{"for": ["In:Mg:Zn = 3:1:2, in cells of 162 atoms, cooled at 30 K/ps", "In:Al:Zn = 3:1:2, in cells of 154 atoms, cooled at 30 K/ps", "In:Si:Zn = 3:1:2, in cells of 145 atoms, cooled at 30 K/ps", "In:Sn:Zn = 3:1:2, in cells of 145 atoms, cooled at 30 K/ps", "In:Hf:Zn = 3:1:2, in cells of 145 atoms, cooled at 30 K/ps"], "about": "Plane-wave PAW DFT, in periodic amorphous cells of 52 to 72 metal atoms that a learned potential quenched and r²SCAN relaxed. r²SCAN found the structures, and the hybrids are single points there. DD-PBE0 has 1/ε∞ of exact exchange, and HISS is a double range-separated hybrid. \"HSE06, relaxed\" is no single point, but has each structure converged again in HSE06. At each charge DFT relaxed starting structures about the site, and for a full shell that stayed there a learned potential proposed more. The lowest form at the site was taken, which needn't be the lowest in the cell. Where hops were searched, it then settled, step by step, into any lower minimum that it reaches with its electrons kept, either over less than 0.2 eV or, if that minimum is no hop away, by a way no higher than its lowest hop. Values are for the settled form unless they say otherwise. Only forms with the H on metal were searched, and a hydroxyl beside trapped electrons may lie lower, as one did by 1.1 eV in r²SCAN in a cell of amorphous SnO₂. Further electrons count as the defect's if a metal within 4.2 Å of the H has a good share of them, so their trap may be a new bond beside it. Some starts at −1 moved metals, an O or the H by 1 to 3 Å to make room for one, and how fast such a form arises is unknown. The learned potential followed up only the first round of those starts, and only where that gave a new or lower form. A hop moves an O or H by over 1.5 Å to another site, or changes what an H is bonded to. It keeps any trapped electrons at every minimum and saddle on its way, and in r²SCAN has a barrier back of at least 0.15 eV. Its barrier is r²SCAN's highest saddle over the start, with no zero-point energy or correction for images. Where it has several, those within 0.1 eV of that one were tested too, and some lower ones, as where its prefactor is large. Its rate adds the waiting time over any of them that lengthens the wait by a quarter or more in some method. An untested one may still be the slowest. A rate is along that one way, and counts no time in any minimum but the start. A hop's end may fall further. A single hop may be undone, so these aren't the activation energies of diffusion. A hop is a site's lowest of its sort in r²SCAN, even where the defect would sooner ionise. A site has no value where none of that sort was converged, and may have none where its search suggests a lower one, so those that have one needn't be typical. Nor has it one in a method in which the hop is shallow, with a filled level at its start or a counted saddle over the conduction edge or within 0.3 eV of it. Rates are from harmonic transition-state theory with quantum modes and no thermal expansion, times Skodje and Truhlar's tunnelling factor for a parabolic barrier. A prefactor is one saddle's rate divided by exp(−barrier/kT), so it includes the zero-point energy, which the barrier leaves out. Every method's rate has r²SCAN's prefactor, in which any other mode within 15 cm⁻¹ of zero counts as 15. Two sites of a cell that give the same values, as where they lead to one form, count once. The methods share their sites, so they can agree on a difference that is only the sites' scatter, and the margin is only about one standard error of a difference. A random sample of defects was repeated, across some tens of amorphous oxides of In or Sn with various other cations. Against the RPA at the same structures, 227 barriers differed by 14% of their mean in r²SCAN, 8% in HSE06, 7% in DD-PBE0 and 18% in HISS (root mean squares). On average r²SCAN's were 7% lower, and HISS's 7% higher. The following tests are of the same methods in amorphous In–Ga–Zn oxides, and not in this film. Converged again in cells eight times as large, in r²SCAN at the lower cutoff, 61 barriers moved by 0.10 eV (root mean square; 12% of their mean), and most where the defect rearranges the film widely. Nine more had saddles whose filled level lay over r²SCAN's conduction edge or within 0.3 eV of it, and at least four of those ionised. Even with their electrons kept at the defect, the nine fell by 25% on average (17% in HSE06 at those structures), and two by over 75%. Nothing that this method gives for defects in this film has been checked against measurements. Against six measured amorphous oxides with Sn or Mg, HSE06's gaps were on average 31% too narrow, and HISS's and DD-PBE0's 12 and 15% off (root mean squares). What follows is of the same method in oxides of In, Ga and Zn alone. We found no measured barrier or rate that is known to be this defect's, so these values are unchecked. Models of films' anneals and transistors' drift that were built on like calculations have missed their tests against measurements."}, {"for": ["In:Ga:Zn = 3:1:2, in cells of 168 atoms, cooled at 10 K/ps"], "about": "Plane-wave PAW DFT, in periodic amorphous cells of about 72 metal atoms that a learned potential quenched and r²SCAN relaxed. r²SCAN found the structures, and the hybrids are single points there. DD-PBE0 has 1/ε∞ of exact exchange, and HISS is a double range-separated hybrid. \"HSE06, relaxed\" is no single point, but has each structure converged again in HSE06. At each charge DFT relaxed starting structures about the site, and for a full shell that stayed there a learned potential proposed more. The lowest form at the site was taken, which needn't be the lowest in the cell. Where hops were searched, it then settled, step by step, into any lower minimum that it reaches with its electrons kept, either over less than 0.2 eV or, if that minimum is no hop away, by a way no higher than its lowest hop. Values are for the settled form unless they say otherwise. Only forms with the H on metal were searched, and a hydroxyl beside trapped electrons may lie lower. Further electrons count as the defect's if a metal within 4.2 Å of the H has a good share of them, so their trap may be a new bond beside it. Some starts at −1 moved metals or an O by 1 to 3 Å to make room for one, and how fast such a form arises is unknown. The learned potential followed up only the first round of those starts, and only where that gave a new or lower form. A hop moves an O or H by over 1.5 Å to another site, or changes what an H is bonded to. It keeps any trapped electrons at every minimum and saddle on its way, and in r²SCAN has a barrier back of at least 0.15 eV. Its barrier is r²SCAN's highest saddle over the start, with no zero-point energy or correction for images. Where it has several, those within 0.1 eV of that one were tested too, and some lower ones, as where its prefactor is large. Its rate adds the waiting time over any of them that lengthens the wait by a quarter or more in some method. An untested one may still be the slowest. A rate is along that one way, and counts no time in any minimum but the start. A hop's end may fall further. A single hop may be undone, so these aren't the activation energies of diffusion. A hop is a site's lowest of its sort in r²SCAN, even where the defect would sooner ionise. A site has no value where none of that sort was converged, and may have none where its search suggests a lower one, so those that have one needn't be typical. Nor has it one in a method in which the hop is shallow, with a filled level at its start or a counted saddle over the conduction edge or within 0.3 eV of it. Rates are from harmonic transition-state theory with quantum modes and no thermal expansion, times Skodje and Truhlar's tunnelling factor for a parabolic barrier. A prefactor is one saddle's rate divided by exp(−barrier/kT), so it includes the zero-point energy, which the barrier leaves out. Every method's rate has r²SCAN's prefactor, in which any other mode within 15 cm⁻¹ of zero counts as 15. Two sites of a cell that give the same values, as where they lead to one form, count once. The methods share their sites, so they can agree on a difference that is only the sites' scatter, and the margin is only about one standard error of a difference. Against the RPA at the same structures, 36 barriers of defects with H were on average 12% lower in r²SCAN, and 7 to 8% in HSE06 and DD-PBE0, while HISS's scattered by 12%. For 24 of bare vacancies, the root mean square difference was 5% in HSE06 and DD-PBE0, 10% in r²SCAN and 14% in HISS. Converged again in cells eight times as large, in r²SCAN at the lower cutoff, 61 barriers moved by 0.10 eV (root mean square; 12% of their mean), and most where the defect rearranges the film widely. Nine more had saddles whose filled level lay over r²SCAN's conduction edge or within 0.3 eV of it, and at least four of those ionised. Even with their electrons kept at the defect, the nine fell by 25% on average (17% in HSE06 at those structures), and two by over 75%. We found no measured barrier or rate that is known to be this defect's, so these values are unchecked. Models of films' anneals and transistors' drift that were built on like calculations have missed their tests against measurements."}, {"for": ["In:W:Zn = 3:1:2, in cells of 155 atoms, cooled at 30 K/ps"], "about": "Plane-wave PAW DFT, in periodic amorphous cells of 52 to 72 metal atoms that a learned potential quenched and r²SCAN relaxed. r²SCAN found the structures, and the hybrids are single points there. DD-PBE0 has 1/ε∞ of exact exchange, and HISS is a double range-separated hybrid. \"HSE06, relaxed\" is no single point, but has each structure converged again in HSE06. At each charge DFT relaxed starting structures about the site, and for a full shell that stayed there a learned potential proposed more. The lowest form at the site was taken, which needn't be the lowest in the cell. Where hops were searched, it then settled, step by step, into any lower minimum that it reaches with its electrons kept, either over less than 0.2 eV or, if that minimum is no hop away, by a way no higher than its lowest hop. Values are for the settled form unless they say otherwise. No search was made for single electrons on one or two W ions, which r²SCAN may not hold. Only forms with the H on metal were searched, and a hydroxyl beside trapped electrons may lie lower, as one did by 1.1 eV in r²SCAN in a cell of amorphous SnO₂. Further electrons count as the defect's if a metal within 4.2 Å of the H has a good share of them, so their trap may be a new bond beside it. Some starts at −1 moved metals, an O or the H by 1 to 3 Å to make room for one, and how fast such a form arises is unknown. The learned potential followed up only the first round of those starts, and only where that gave a new or lower form. A hop moves an O or H by over 1.5 Å to another site, or changes what an H is bonded to. It keeps any trapped electrons at every minimum and saddle on its way, and in r²SCAN has a barrier back of at least 0.15 eV. Its barrier is r²SCAN's highest saddle over the start, with no zero-point energy or correction for images. Where it has several, those within 0.1 eV of that one were tested too, and some lower ones, as where its prefactor is large. Its rate adds the waiting time over any of them that lengthens the wait by a quarter or more in some method. An untested one may still be the slowest. A rate is along that one way, and counts no time in any minimum but the start. A hop's end may fall further. A single hop may be undone, so these aren't the activation energies of diffusion. A hop is a site's lowest of its sort in r²SCAN, even where the defect would sooner ionise. A site has no value where none of that sort was converged, and may have none where its search suggests a lower one, so those that have one needn't be typical. Nor has it one in a method in which the hop is shallow, with a filled level at its start or a counted saddle over the conduction edge or within 0.3 eV of it. Rates are from harmonic transition-state theory with quantum modes and no thermal expansion, times Skodje and Truhlar's tunnelling factor for a parabolic barrier. A prefactor is one saddle's rate divided by exp(−barrier/kT), so it includes the zero-point energy, which the barrier leaves out. Every method's rate has r²SCAN's prefactor, in which any other mode within 15 cm⁻¹ of zero counts as 15. Two sites of a cell that give the same values, as where they lead to one form, count once. The methods share their sites, so they can agree on a difference that is only the sites' scatter, and the margin is only about one standard error of a difference. A random sample of defects was repeated, across some tens of amorphous oxides of In or Sn with various other cations. Against the RPA at the same structures, 227 barriers differed by 14% of their mean in r²SCAN, 8% in HSE06, 7% in DD-PBE0 and 18% in HISS (root mean squares). On average r²SCAN's were 7% lower, and HISS's 7% higher. The following tests are of the same methods in amorphous In–Ga–Zn oxides, and not in this film. Converged again in cells eight times as large, in r²SCAN at the lower cutoff, 61 barriers moved by 0.10 eV (root mean square; 12% of their mean), and most where the defect rearranges the film widely. Nine more had saddles whose filled level lay over r²SCAN's conduction edge or within 0.3 eV of it, and at least four of those ionised. Even with their electrons kept at the defect, the nine fell by 25% on average (17% in HSE06 at those structures), and two by over 75%. Nothing that this method gives for defects in this film has been checked against measurements. Against six measured amorphous oxides with Sn or Mg, HSE06's gaps were on average 31% too narrow, and HISS's and DD-PBE0's 12 and 15% off (root mean squares). What follows is of the same method in oxides of In, Ga and Zn alone. We found no measured barrier or rate that is known to be this defect's, so these values are unchecked. Models of films' anneals and transistors' drift that were built on like calculations have missed their tests against measurements."}], "members": [{"member": "In:Mg:Zn = 3:1:2, in cells of 162 atoms, cooled at 30 K/ps", "note": "Over 4 of 6 sites, with a standard error of about 1.34.", "r²SCAN": 5.8, "HSE06": 5.9, "DD-PBE0": 5.7, "HISS": 4.6, "HSE06, relaxed": 5.8}, {"member": "In:Al:Zn = 3:1:2, in cells of 154 atoms, cooled at 30 K/ps", "note": "Over 11 of 12 sites, with a standard error of about 1.03. In r²SCAN the defect would probably ionise first at 1 of them.", "r²SCAN": 5.8, "HSE06": 5.6, "DD-PBE0": 5.3, "HISS": 4.1, "HSE06, relaxed": 5.5}, {"member": "In:Ga:Zn = 3:1:2, in cells of 168 atoms, cooled at 10 K/ps", "note": "Over 17 of 21 sites, with a standard error of about 0.77. In r²SCAN the defect would probably ionise first at 5 of them.", "r²SCAN": 4.7, "HSE06": 4.4, "DD-PBE0": 4.3, "HISS": 3.0, "HSE06, relaxed": 4.5}, {"member": "In:Si:Zn = 3:1:2, in cells of 145 atoms, cooled at 30 K/ps", "note": "Over 12 of 12 sites, with a standard error of about 0.61.", "r²SCAN": 6.2, "HSE06": 5.9, "DD-PBE0": 5.6, "HISS": 4.1, "HSE06, relaxed": 5.9}, {"member": "In:Sn:Zn = 3:1:2, in cells of 145 atoms, cooled at 30 K/ps", "note": "Over 7 of 12 sites, with a standard error of about 1.29. In r²SCAN the defect would probably ionise first at 1 of them.", "r²SCAN": 5.8, "HSE06": 5.5, "DD-PBE0": 5.4, "HISS": 4.0, "HSE06, relaxed": 5.5}, {"member": "In:Hf:Zn = 3:1:2, in cells of 145 atoms, cooled at 30 K/ps", "note": "Over 9 of 12 sites, with a standard error of about 0.67.", "r²SCAN": 4.1, "HSE06": 3.7, "DD-PBE0": 3.6, "HISS": 1.9, "HSE06, relaxed": 3.7}, {"member": "In:W:Zn = 3:1:2, in cells of 155 atoms, cooled at 30 K/ps", "note": "Over 11 of 12 sites, with a standard error of about 0.36.", "r²SCAN": 6.1, "HSE06": 5.7, "DD-PBE0": 5.6, "HISS": 4.2, "HSE06, relaxed": 5.6}], "agreement": {"margin": 1.9, "all methods": {"on_each_member's_sign": {"agree": 6, "disagree": 0, "too_close_to_tell": 1}, "on_each_pair's_order": {"agree": 1, "disagree": 0, "too_close_to_tell": 20}}, "HSE06 against r²SCAN": {"on_each_member's_sign": {"agree": 7, "disagree": 0}, "on_each_pair's_order": {"agree": 2, "disagree": 0, "too_close_to_tell": 19}, "mean_difference": -0.257, "mean_absolute_difference_as_percent_of_the_mean_size": 5.2, "mean_absolute_difference_in_changes_between_members_as_percent_of_their_mean_size": null}, "DD-PBE0 against r²SCAN": {"on_each_member's_sign": {"agree": 7, "disagree": 0}, "on_each_pair's_order": {"agree": 2, "disagree": 0, "too_close_to_tell": 19}, "mean_difference": -0.429, "mean_absolute_difference_as_percent_of_the_mean_size": 7.8, "mean_absolute_difference_in_changes_between_members_as_percent_of_their_mean_size": null}, "HISS against r²SCAN": {"on_each_member's_sign": {"agree": 6, "disagree": 0, "too_close_to_tell": 1}, "on_each_pair's_order": {"agree": 2, "disagree": 0, "too_close_to_tell": 19}, "mean_difference": -1.8, "mean_absolute_difference_as_percent_of_the_mean_size": 32.7, "mean_absolute_difference_in_changes_between_members_as_percent_of_their_mean_size": null}, "HSE06, relaxed against r²SCAN": {"on_each_member's_sign": {"agree": 7, "disagree": 0}, "on_each_pair's_order": {"agree": 1, "disagree": 0, "too_close_to_tell": 20}, "mean_difference": -0.286, "mean_absolute_difference_as_percent_of_the_mean_size": 5.2, "mean_absolute_difference_in_changes_between_members_as_percent_of_their_mean_size": null}}}, {"quantity": "the mean over sites of the barrier of the lowest hop found at charge +1 (H moves among the metals), in eV", "methods_and_checks": [{"for": ["In:Al:Zn = 3:1:2, in cells of 154 atoms, cooled at 30 K/ps", "In:Si:Zn = 3:1:2, in cells of 145 atoms, cooled at 30 K/ps", "In:Sn:Zn = 3:1:2, in cells of 145 atoms, cooled at 30 K/ps", "In:Hf:Zn = 3:1:2, in cells of 145 atoms, cooled at 30 K/ps"], "about": "Plane-wave PAW DFT, in periodic amorphous cells of 52 to 72 metal atoms that a learned potential quenched and r²SCAN relaxed. r²SCAN found the structures, and the hybrids are single points there. DD-PBE0 has 1/ε∞ of exact exchange, and HISS is a double range-separated hybrid. \"HSE06, relaxed\" is no single point, but has each structure converged again in HSE06. At each charge DFT relaxed starting structures about the site, and for a full shell that stayed there a learned potential proposed more. The lowest form at the site was taken, which needn't be the lowest in the cell. Where hops were searched, it then settled, step by step, into any lower minimum that it reaches with its electrons kept, either over less than 0.2 eV or, if that minimum is no hop away, by a way no higher than its lowest hop. Values are for the settled form unless they say otherwise. Only forms with the H on metal were searched, and a hydroxyl beside trapped electrons may lie lower, as one did by 1.1 eV in r²SCAN in a cell of amorphous SnO₂. Further electrons count as the defect's if a metal within 4.2 Å of the H has a good share of them, so their trap may be a new bond beside it. Some starts at −1 moved metals, an O or the H by 1 to 3 Å to make room for one, and how fast such a form arises is unknown. The learned potential followed up only the first round of those starts, and only where that gave a new or lower form. A hop moves an O or H by over 1.5 Å to another site, or changes what an H is bonded to. It keeps any trapped electrons at every minimum and saddle on its way, and in r²SCAN has a barrier back of at least 0.15 eV. Its barrier is r²SCAN's highest saddle over the start, with no zero-point energy or correction for images. Where it has several, those within 0.1 eV of that one were tested too, and some lower ones, as where its prefactor is large. Its rate adds the waiting time over any of them that lengthens the wait by a quarter or more in some method. An untested one may still be the slowest. A rate is along that one way, and counts no time in any minimum but the start. A hop's end may fall further. A single hop may be undone, so these aren't the activation energies of diffusion. A hop is a site's lowest of its sort in r²SCAN, even where the defect would sooner ionise. A site has no value where none of that sort was converged, and may have none where its search suggests a lower one, so those that have one needn't be typical. Nor has it one in a method in which the hop is shallow, with a filled level at its start or a counted saddle over the conduction edge or within 0.3 eV of it. Two sites of a cell that give the same values, as where they lead to one form, count once. The methods share their sites, so they can agree on a difference that is only the sites' scatter, and the margin is only about one standard error of a difference. A random sample of defects was repeated, across some tens of amorphous oxides of In or Sn with various other cations. Against the RPA at the same structures, 227 barriers differed by 14% of their mean in r²SCAN, 8% in HSE06, 7% in DD-PBE0 and 18% in HISS (root mean squares). On average r²SCAN's were 7% lower, and HISS's 7% higher. The following tests are of the same methods in amorphous In–Ga–Zn oxides, and not in this film. Converged again in cells eight times as large, in r²SCAN at the lower cutoff, 61 barriers moved by 0.10 eV (root mean square; 12% of their mean), and most where the defect rearranges the film widely. Nine more had saddles whose filled level lay over r²SCAN's conduction edge or within 0.3 eV of it, and at least four of those ionised. Even with their electrons kept at the defect, the nine fell by 25% on average (17% in HSE06 at those structures), and two by over 75%. Nothing that this method gives for defects in this film has been checked against measurements. Against six measured amorphous oxides with Sn or Mg, HSE06's gaps were on average 31% too narrow, and HISS's and DD-PBE0's 12 and 15% off (root mean squares). What follows is of the same method in oxides of In, Ga and Zn alone. We found no measured barrier or rate that is known to be this defect's, so these values are unchecked. Models of films' anneals and transistors' drift that were built on like calculations have missed their tests against measurements."}, {"for": ["In:Ga:Zn = 3:1:2, in cells of 168 atoms, cooled at 10 K/ps"], "about": "Plane-wave PAW DFT, in periodic amorphous cells of about 72 metal atoms that a learned potential quenched and r²SCAN relaxed. r²SCAN found the structures, and the hybrids are single points there. DD-PBE0 has 1/ε∞ of exact exchange, and HISS is a double range-separated hybrid. \"HSE06, relaxed\" is no single point, but has each structure converged again in HSE06. At each charge DFT relaxed starting structures about the site, and for a full shell that stayed there a learned potential proposed more. The lowest form at the site was taken, which needn't be the lowest in the cell. Where hops were searched, it then settled, step by step, into any lower minimum that it reaches with its electrons kept, either over less than 0.2 eV or, if that minimum is no hop away, by a way no higher than its lowest hop. Values are for the settled form unless they say otherwise. Only forms with the H on metal were searched, and a hydroxyl beside trapped electrons may lie lower. Further electrons count as the defect's if a metal within 4.2 Å of the H has a good share of them, so their trap may be a new bond beside it. Some starts at −1 moved metals or an O by 1 to 3 Å to make room for one, and how fast such a form arises is unknown. The learned potential followed up only the first round of those starts, and only where that gave a new or lower form. A hop moves an O or H by over 1.5 Å to another site, or changes what an H is bonded to. It keeps any trapped electrons at every minimum and saddle on its way, and in r²SCAN has a barrier back of at least 0.15 eV. Its barrier is r²SCAN's highest saddle over the start, with no zero-point energy or correction for images. Where it has several, those within 0.1 eV of that one were tested too, and some lower ones, as where its prefactor is large. Its rate adds the waiting time over any of them that lengthens the wait by a quarter or more in some method. An untested one may still be the slowest. A rate is along that one way, and counts no time in any minimum but the start. A hop's end may fall further. A single hop may be undone, so these aren't the activation energies of diffusion. A hop is a site's lowest of its sort in r²SCAN, even where the defect would sooner ionise. A site has no value where none of that sort was converged, and may have none where its search suggests a lower one, so those that have one needn't be typical. Nor has it one in a method in which the hop is shallow, with a filled level at its start or a counted saddle over the conduction edge or within 0.3 eV of it. Two sites of a cell that give the same values, as where they lead to one form, count once. The methods share their sites, so they can agree on a difference that is only the sites' scatter, and the margin is only about one standard error of a difference. Against the RPA at the same structures, 36 barriers of defects with H were on average 12% lower in r²SCAN, and 7 to 8% in HSE06 and DD-PBE0, while HISS's scattered by 12%. For 24 of bare vacancies, the root mean square difference was 5% in HSE06 and DD-PBE0, 10% in r²SCAN and 14% in HISS. Converged again in cells eight times as large, in r²SCAN at the lower cutoff, 61 barriers moved by 0.10 eV (root mean square; 12% of their mean), and most where the defect rearranges the film widely. Nine more had saddles whose filled level lay over r²SCAN's conduction edge or within 0.3 eV of it, and at least four of those ionised. Even with their electrons kept at the defect, the nine fell by 25% on average (17% in HSE06 at those structures), and two by over 75%. We found no measured barrier or rate that is known to be this defect's, so these values are unchecked. Models of films' anneals and transistors' drift that were built on like calculations have missed their tests against measurements."}, {"for": ["In:W:Zn = 3:1:2, in cells of 155 atoms, cooled at 30 K/ps"], "about": "Plane-wave PAW DFT, in periodic amorphous cells of 52 to 72 metal atoms that a learned potential quenched and r²SCAN relaxed. r²SCAN found the structures, and the hybrids are single points there. DD-PBE0 has 1/ε∞ of exact exchange, and HISS is a double range-separated hybrid. \"HSE06, relaxed\" is no single point, but has each structure converged again in HSE06. At each charge DFT relaxed starting structures about the site, and for a full shell that stayed there a learned potential proposed more. The lowest form at the site was taken, which needn't be the lowest in the cell. Where hops were searched, it then settled, step by step, into any lower minimum that it reaches with its electrons kept, either over less than 0.2 eV or, if that minimum is no hop away, by a way no higher than its lowest hop. Values are for the settled form unless they say otherwise. No search was made for single electrons on one or two W ions, which r²SCAN may not hold. Only forms with the H on metal were searched, and a hydroxyl beside trapped electrons may lie lower, as one did by 1.1 eV in r²SCAN in a cell of amorphous SnO₂. Further electrons count as the defect's if a metal within 4.2 Å of the H has a good share of them, so their trap may be a new bond beside it. Some starts at −1 moved metals, an O or the H by 1 to 3 Å to make room for one, and how fast such a form arises is unknown. The learned potential followed up only the first round of those starts, and only where that gave a new or lower form. A hop moves an O or H by over 1.5 Å to another site, or changes what an H is bonded to. It keeps any trapped electrons at every minimum and saddle on its way, and in r²SCAN has a barrier back of at least 0.15 eV. Its barrier is r²SCAN's highest saddle over the start, with no zero-point energy or correction for images. Where it has several, those within 0.1 eV of that one were tested too, and some lower ones, as where its prefactor is large. Its rate adds the waiting time over any of them that lengthens the wait by a quarter or more in some method. An untested one may still be the slowest. A rate is along that one way, and counts no time in any minimum but the start. A hop's end may fall further. A single hop may be undone, so these aren't the activation energies of diffusion. A hop is a site's lowest of its sort in r²SCAN, even where the defect would sooner ionise. A site has no value where none of that sort was converged, and may have none where its search suggests a lower one, so those that have one needn't be typical. Nor has it one in a method in which the hop is shallow, with a filled level at its start or a counted saddle over the conduction edge or within 0.3 eV of it. Two sites of a cell that give the same values, as where they lead to one form, count once. The methods share their sites, so they can agree on a difference that is only the sites' scatter, and the margin is only about one standard error of a difference. A random sample of defects was repeated, across some tens of amorphous oxides of In or Sn with various other cations. Against the RPA at the same structures, 227 barriers differed by 14% of their mean in r²SCAN, 8% in HSE06, 7% in DD-PBE0 and 18% in HISS (root mean squares). On average r²SCAN's were 7% lower, and HISS's 7% higher. The following tests are of the same methods in amorphous In–Ga–Zn oxides, and not in this film. Converged again in cells eight times as large, in r²SCAN at the lower cutoff, 61 barriers moved by 0.10 eV (root mean square; 12% of their mean), and most where the defect rearranges the film widely. Nine more had saddles whose filled level lay over r²SCAN's conduction edge or within 0.3 eV of it, and at least four of those ionised. Even with their electrons kept at the defect, the nine fell by 25% on average (17% in HSE06 at those structures), and two by over 75%. Nothing that this method gives for defects in this film has been checked against measurements. Against six measured amorphous oxides with Sn or Mg, HSE06's gaps were on average 31% too narrow, and HISS's and DD-PBE0's 12 and 15% off (root mean squares). What follows is of the same method in oxides of In, Ga and Zn alone. We found no measured barrier or rate that is known to be this defect's, so these values are unchecked. Models of films' anneals and transistors' drift that were built on like calculations have missed their tests against measurements."}], "members": [{"member": "In:Al:Zn = 3:1:2, in cells of 154 atoms, cooled at 30 K/ps", "note": "Over 9 of 12 sites, with a standard error of about 0.19. In r²SCAN the defect would probably ionise first at 1 of them.", "r²SCAN": 1.33, "HSE06": 1.35, "DD-PBE0": 1.36, "HISS": 1.43, "HSE06, relaxed": 1.35}, {"member": "In:Ga:Zn = 3:1:2, in cells of 168 atoms, cooled at 10 K/ps", "note": "Over 14 of 21 sites, with a standard error of about 0.12. In r²SCAN the defect would probably ionise first at 5 of them.", "r²SCAN": 1.52, "HSE06": 1.52, "DD-PBE0": 1.53, "HISS": 1.58, "HSE06, relaxed": 1.52}, {"member": "In:Si:Zn = 3:1:2, in cells of 145 atoms, cooled at 30 K/ps", "note": "Over 7 of 12 sites, with a standard error of about 0.22.", "r²SCAN": 1.34, "HSE06": 1.38, "DD-PBE0": 1.39, "HISS": 1.48}, {"member": "In:Sn:Zn = 3:1:2, in cells of 145 atoms, cooled at 30 K/ps", "note": "Over 5 of 12 sites, with a standard error of about 0.18. In r²SCAN the defect would probably ionise first at 2 of them.", "r²SCAN": 1.47, "HSE06": 1.47, "DD-PBE0": 1.47, "HISS": 1.58, "HSE06, relaxed": 1.46}, {"member": "In:Hf:Zn = 3:1:2, in cells of 145 atoms, cooled at 30 K/ps", "note": "Over 9 of 12 sites, with a standard error of about 0.18.", "r²SCAN": 1.17, "HSE06": 1.2, "DD-PBE0": 1.2, "HISS": 1.29}, {"member": "In:W:Zn = 3:1:2, in cells of 155 atoms, cooled at 30 K/ps", "note": "Over 11 of 12 sites, with a standard error of about 0.12.", "r²SCAN": 1.24, "HSE06": 1.24, "DD-PBE0": 1.24, "HISS": 1.27, "HSE06, relaxed": 1.23}], "agreement": {"margin": 0.32, "all methods": {"on_each_member's_sign": {"agree": 6, "disagree": 0}, "on_each_pair's_order": {"agree": 0, "disagree": 0, "too_close_to_tell": 15}}, "HSE06 against r²SCAN": {"on_each_member's_sign": {"agree": 6, "disagree": 0}, "on_each_pair's_order": {"agree": 0, "disagree": 0, "too_close_to_tell": 15}, "mean_difference": 0.015, "mean_absolute_difference_as_percent_of_the_mean_size": 1.1, "mean_absolute_difference_in_changes_between_members_as_percent_of_their_mean_size": null}, "DD-PBE0 against r²SCAN": {"on_each_member's_sign": {"agree": 6, "disagree": 0}, "on_each_pair's_order": {"agree": 1, "disagree": 0, "too_close_to_tell": 14}, "mean_difference": 0.02, "mean_absolute_difference_as_percent_of_the_mean_size": 1.5, "mean_absolute_difference_in_changes_between_members_as_percent_of_their_mean_size": null}, "HISS against r²SCAN": {"on_each_member's_sign": {"agree": 6, "disagree": 0}, "on_each_pair's_order": {"agree": 0, "disagree": 0, "too_close_to_tell": 15}, "mean_difference": 0.0933, "mean_absolute_difference_as_percent_of_the_mean_size": 6.9, "mean_absolute_difference_in_changes_between_members_as_percent_of_their_mean_size": null}, "HSE06, relaxed against r²SCAN": {"on_each_member's_sign": {"agree": 4, "disagree": 0}, "on_each_pair's_order": {"agree": 0, "disagree": 0, "too_close_to_tell": 6}, "mean_difference": 0.0, "mean_absolute_difference_as_percent_of_the_mean_size": 0.7, "mean_absolute_difference_in_changes_between_members_as_percent_of_their_mean_size": null}}}, {"quantity": "the mean over sites of log10 of the rate per second of the lowest hop found at charge +1 (H moves among the metals), at 400 °C", "methods_and_checks": [{"for": ["In:Al:Zn = 3:1:2, in cells of 154 atoms, cooled at 30 K/ps", "In:Si:Zn = 3:1:2, in cells of 145 atoms, cooled at 30 K/ps", "In:Sn:Zn = 3:1:2, in cells of 145 atoms, cooled at 30 K/ps", "In:Hf:Zn = 3:1:2, in cells of 145 atoms, cooled at 30 K/ps"], "about": "Plane-wave PAW DFT, in periodic amorphous cells of 52 to 72 metal atoms that a learned potential quenched and r²SCAN relaxed. r²SCAN found the structures, and the hybrids are single points there. DD-PBE0 has 1/ε∞ of exact exchange, and HISS is a double range-separated hybrid. \"HSE06, relaxed\" is no single point, but has each structure converged again in HSE06. At each charge DFT relaxed starting structures about the site, and for a full shell that stayed there a learned potential proposed more. The lowest form at the site was taken, which needn't be the lowest in the cell. Where hops were searched, it then settled, step by step, into any lower minimum that it reaches with its electrons kept, either over less than 0.2 eV or, if that minimum is no hop away, by a way no higher than its lowest hop. Values are for the settled form unless they say otherwise. Only forms with the H on metal were searched, and a hydroxyl beside trapped electrons may lie lower, as one did by 1.1 eV in r²SCAN in a cell of amorphous SnO₂. Further electrons count as the defect's if a metal within 4.2 Å of the H has a good share of them, so their trap may be a new bond beside it. Some starts at −1 moved metals, an O or the H by 1 to 3 Å to make room for one, and how fast such a form arises is unknown. The learned potential followed up only the first round of those starts, and only where that gave a new or lower form. A hop moves an O or H by over 1.5 Å to another site, or changes what an H is bonded to. It keeps any trapped electrons at every minimum and saddle on its way, and in r²SCAN has a barrier back of at least 0.15 eV. Its barrier is r²SCAN's highest saddle over the start, with no zero-point energy or correction for images. Where it has several, those within 0.1 eV of that one were tested too, and some lower ones, as where its prefactor is large. Its rate adds the waiting time over any of them that lengthens the wait by a quarter or more in some method. An untested one may still be the slowest. A rate is along that one way, and counts no time in any minimum but the start. A hop's end may fall further. A single hop may be undone, so these aren't the activation energies of diffusion. A hop is a site's lowest of its sort in r²SCAN, even where the defect would sooner ionise. A site has no value where none of that sort was converged, and may have none where its search suggests a lower one, so those that have one needn't be typical. Nor has it one in a method in which the hop is shallow, with a filled level at its start or a counted saddle over the conduction edge or within 0.3 eV of it. Rates are from harmonic transition-state theory with quantum modes and no thermal expansion, times Skodje and Truhlar's tunnelling factor for a parabolic barrier. A prefactor is one saddle's rate divided by exp(−barrier/kT), so it includes the zero-point energy, which the barrier leaves out. Every method's rate has r²SCAN's prefactor, in which any other mode within 15 cm⁻¹ of zero counts as 15. Two sites of a cell that give the same values, as where they lead to one form, count once. The methods share their sites, so they can agree on a difference that is only the sites' scatter, and the margin is only about one standard error of a difference. A random sample of defects was repeated, across some tens of amorphous oxides of In or Sn with various other cations. Against the RPA at the same structures, 227 barriers differed by 14% of their mean in r²SCAN, 8% in HSE06, 7% in DD-PBE0 and 18% in HISS (root mean squares). On average r²SCAN's were 7% lower, and HISS's 7% higher. The following tests are of the same methods in amorphous In–Ga–Zn oxides, and not in this film. Converged again in cells eight times as large, in r²SCAN at the lower cutoff, 61 barriers moved by 0.10 eV (root mean square; 12% of their mean), and most where the defect rearranges the film widely. Nine more had saddles whose filled level lay over r²SCAN's conduction edge or within 0.3 eV of it, and at least four of those ionised. Even with their electrons kept at the defect, the nine fell by 25% on average (17% in HSE06 at those structures), and two by over 75%. Nothing that this method gives for defects in this film has been checked against measurements. Against six measured amorphous oxides with Sn or Mg, HSE06's gaps were on average 31% too narrow, and HISS's and DD-PBE0's 12 and 15% off (root mean squares). What follows is of the same method in oxides of In, Ga and Zn alone. We found no measured barrier or rate that is known to be this defect's, so these values are unchecked. Models of films' anneals and transistors' drift that were built on like calculations have missed their tests against measurements."}, {"for": ["In:Ga:Zn = 3:1:2, in cells of 168 atoms, cooled at 10 K/ps"], "about": "Plane-wave PAW DFT, in periodic amorphous cells of about 72 metal atoms that a learned potential quenched and r²SCAN relaxed. r²SCAN found the structures, and the hybrids are single points there. DD-PBE0 has 1/ε∞ of exact exchange, and HISS is a double range-separated hybrid. \"HSE06, relaxed\" is no single point, but has each structure converged again in HSE06. At each charge DFT relaxed starting structures about the site, and for a full shell that stayed there a learned potential proposed more. The lowest form at the site was taken, which needn't be the lowest in the cell. Where hops were searched, it then settled, step by step, into any lower minimum that it reaches with its electrons kept, either over less than 0.2 eV or, if that minimum is no hop away, by a way no higher than its lowest hop. Values are for the settled form unless they say otherwise. Only forms with the H on metal were searched, and a hydroxyl beside trapped electrons may lie lower. Further electrons count as the defect's if a metal within 4.2 Å of the H has a good share of them, so their trap may be a new bond beside it. Some starts at −1 moved metals or an O by 1 to 3 Å to make room for one, and how fast such a form arises is unknown. The learned potential followed up only the first round of those starts, and only where that gave a new or lower form. A hop moves an O or H by over 1.5 Å to another site, or changes what an H is bonded to. It keeps any trapped electrons at every minimum and saddle on its way, and in r²SCAN has a barrier back of at least 0.15 eV. Its barrier is r²SCAN's highest saddle over the start, with no zero-point energy or correction for images. Where it has several, those within 0.1 eV of that one were tested too, and some lower ones, as where its prefactor is large. Its rate adds the waiting time over any of them that lengthens the wait by a quarter or more in some method. An untested one may still be the slowest. A rate is along that one way, and counts no time in any minimum but the start. A hop's end may fall further. A single hop may be undone, so these aren't the activation energies of diffusion. A hop is a site's lowest of its sort in r²SCAN, even where the defect would sooner ionise. A site has no value where none of that sort was converged, and may have none where its search suggests a lower one, so those that have one needn't be typical. Nor has it one in a method in which the hop is shallow, with a filled level at its start or a counted saddle over the conduction edge or within 0.3 eV of it. Rates are from harmonic transition-state theory with quantum modes and no thermal expansion, times Skodje and Truhlar's tunnelling factor for a parabolic barrier. A prefactor is one saddle's rate divided by exp(−barrier/kT), so it includes the zero-point energy, which the barrier leaves out. Every method's rate has r²SCAN's prefactor, in which any other mode within 15 cm⁻¹ of zero counts as 15. Two sites of a cell that give the same values, as where they lead to one form, count once. The methods share their sites, so they can agree on a difference that is only the sites' scatter, and the margin is only about one standard error of a difference. Against the RPA at the same structures, 36 barriers of defects with H were on average 12% lower in r²SCAN, and 7 to 8% in HSE06 and DD-PBE0, while HISS's scattered by 12%. For 24 of bare vacancies, the root mean square difference was 5% in HSE06 and DD-PBE0, 10% in r²SCAN and 14% in HISS. Converged again in cells eight times as large, in r²SCAN at the lower cutoff, 61 barriers moved by 0.10 eV (root mean square; 12% of their mean), and most where the defect rearranges the film widely. Nine more had saddles whose filled level lay over r²SCAN's conduction edge or within 0.3 eV of it, and at least four of those ionised. Even with their electrons kept at the defect, the nine fell by 25% on average (17% in HSE06 at those structures), and two by over 75%. We found no measured barrier or rate that is known to be this defect's, so these values are unchecked. Models of films' anneals and transistors' drift that were built on like calculations have missed their tests against measurements."}, {"for": ["In:W:Zn = 3:1:2, in cells of 155 atoms, cooled at 30 K/ps"], "about": "Plane-wave PAW DFT, in periodic amorphous cells of 52 to 72 metal atoms that a learned potential quenched and r²SCAN relaxed. r²SCAN found the structures, and the hybrids are single points there. DD-PBE0 has 1/ε∞ of exact exchange, and HISS is a double range-separated hybrid. \"HSE06, relaxed\" is no single point, but has each structure converged again in HSE06. At each charge DFT relaxed starting structures about the site, and for a full shell that stayed there a learned potential proposed more. The lowest form at the site was taken, which needn't be the lowest in the cell. Where hops were searched, it then settled, step by step, into any lower minimum that it reaches with its electrons kept, either over less than 0.2 eV or, if that minimum is no hop away, by a way no higher than its lowest hop. Values are for the settled form unless they say otherwise. No search was made for single electrons on one or two W ions, which r²SCAN may not hold. Only forms with the H on metal were searched, and a hydroxyl beside trapped electrons may lie lower, as one did by 1.1 eV in r²SCAN in a cell of amorphous SnO₂. Further electrons count as the defect's if a metal within 4.2 Å of the H has a good share of them, so their trap may be a new bond beside it. Some starts at −1 moved metals, an O or the H by 1 to 3 Å to make room for one, and how fast such a form arises is unknown. The learned potential followed up only the first round of those starts, and only where that gave a new or lower form. A hop moves an O or H by over 1.5 Å to another site, or changes what an H is bonded to. It keeps any trapped electrons at every minimum and saddle on its way, and in r²SCAN has a barrier back of at least 0.15 eV. Its barrier is r²SCAN's highest saddle over the start, with no zero-point energy or correction for images. Where it has several, those within 0.1 eV of that one were tested too, and some lower ones, as where its prefactor is large. Its rate adds the waiting time over any of them that lengthens the wait by a quarter or more in some method. An untested one may still be the slowest. A rate is along that one way, and counts no time in any minimum but the start. A hop's end may fall further. A single hop may be undone, so these aren't the activation energies of diffusion. A hop is a site's lowest of its sort in r²SCAN, even where the defect would sooner ionise. A site has no value where none of that sort was converged, and may have none where its search suggests a lower one, so those that have one needn't be typical. Nor has it one in a method in which the hop is shallow, with a filled level at its start or a counted saddle over the conduction edge or within 0.3 eV of it. Rates are from harmonic transition-state theory with quantum modes and no thermal expansion, times Skodje and Truhlar's tunnelling factor for a parabolic barrier. A prefactor is one saddle's rate divided by exp(−barrier/kT), so it includes the zero-point energy, which the barrier leaves out. Every method's rate has r²SCAN's prefactor, in which any other mode within 15 cm⁻¹ of zero counts as 15. Two sites of a cell that give the same values, as where they lead to one form, count once. The methods share their sites, so they can agree on a difference that is only the sites' scatter, and the margin is only about one standard error of a difference. A random sample of defects was repeated, across some tens of amorphous oxides of In or Sn with various other cations. Against the RPA at the same structures, 227 barriers differed by 14% of their mean in r²SCAN, 8% in HSE06, 7% in DD-PBE0 and 18% in HISS (root mean squares). On average r²SCAN's were 7% lower, and HISS's 7% higher. The following tests are of the same methods in amorphous In–Ga–Zn oxides, and not in this film. Converged again in cells eight times as large, in r²SCAN at the lower cutoff, 61 barriers moved by 0.10 eV (root mean square; 12% of their mean), and most where the defect rearranges the film widely. Nine more had saddles whose filled level lay over r²SCAN's conduction edge or within 0.3 eV of it, and at least four of those ionised. Even with their electrons kept at the defect, the nine fell by 25% on average (17% in HSE06 at those structures), and two by over 75%. Nothing that this method gives for defects in this film has been checked against measurements. Against six measured amorphous oxides with Sn or Mg, HSE06's gaps were on average 31% too narrow, and HISS's and DD-PBE0's 12 and 15% off (root mean squares). What follows is of the same method in oxides of In, Ga and Zn alone. We found no measured barrier or rate that is known to be this defect's, so these values are unchecked. Models of films' anneals and transistors' drift that were built on like calculations have missed their tests against measurements."}], "members": [{"member": "In:Al:Zn = 3:1:2, in cells of 154 atoms, cooled at 30 K/ps", "note": "Over 9 of 12 sites, with a standard error of about 1.61. In r²SCAN the defect would probably ionise first at 1 of them.", "r²SCAN": 3.4, "HSE06": 3.2, "DD-PBE0": 3.1, "HISS": 2.6, "HSE06, relaxed": 3.2}, {"member": "In:Ga:Zn = 3:1:2, in cells of 168 atoms, cooled at 10 K/ps", "note": "Over 14 of 21 sites, with a standard error of about 0.74. In r²SCAN the defect would probably ionise first at 5 of them.", "r²SCAN": 1.2, "HSE06": 1.2, "DD-PBE0": 1.2, "HISS": 0.8, "HSE06, relaxed": 1.2}, {"member": "In:Si:Zn = 3:1:2, in cells of 145 atoms, cooled at 30 K/ps", "note": "Over 7 of 12 sites, with a standard error of about 1.56.", "r²SCAN": 2.7, "HSE06": 2.4, "DD-PBE0": 2.3, "HISS": 1.7}, {"member": "In:Sn:Zn = 3:1:2, in cells of 145 atoms, cooled at 30 K/ps", "note": "Over 5 of 12 sites, with a standard error of about 1.32. In r²SCAN the defect would probably ionise first at 2 of them.", "r²SCAN": 2.1, "HSE06": 2.1, "DD-PBE0": 2.1, "HISS": 1.3, "HSE06, relaxed": 2.2}, {"member": "In:Hf:Zn = 3:1:2, in cells of 145 atoms, cooled at 30 K/ps", "note": "Over 9 of 12 sites, with a standard error of about 1.26.", "r²SCAN": 4.5, "HSE06": 4.3, "DD-PBE0": 4.3, "HISS": 3.7}, {"member": "In:W:Zn = 3:1:2, in cells of 155 atoms, cooled at 30 K/ps", "note": "Over 11 of 12 sites, with a standard error of about 0.98.", "r²SCAN": 3.2, "HSE06": 3.2, "DD-PBE0": 3.2, "HISS": 3.0, "HSE06, relaxed": 3.3}], "agreement": {"margin": 2.27, "all methods": {"on_each_member's_sign": {"agree": 3, "disagree": 0, "too_close_to_tell": 3}, "on_each_pair's_order": {"agree": 1, "disagree": 0, "too_close_to_tell": 14}}, "HSE06 against r²SCAN": {"on_each_member's_sign": {"agree": 4, "disagree": 0, "too_close_to_tell": 2}, "on_each_pair's_order": {"agree": 1, "disagree": 0, "too_close_to_tell": 14}, "mean_difference": -0.117, "mean_absolute_difference_as_percent_of_the_mean_size": 4.1, "mean_absolute_difference_in_changes_between_members_as_percent_of_their_mean_size": null}, "DD-PBE0 against r²SCAN": {"on_each_member's_sign": {"agree": 4, "disagree": 0, "too_close_to_tell": 2}, "on_each_pair's_order": {"agree": 1, "disagree": 0, "too_close_to_tell": 14}, "mean_difference": -0.15, "mean_absolute_difference_as_percent_of_the_mean_size": 5.3, "mean_absolute_difference_in_changes_between_members_as_percent_of_their_mean_size": null}, "HISS against r²SCAN": {"on_each_member's_sign": {"agree": 3, "disagree": 0, "too_close_to_tell": 3}, "on_each_pair's_order": {"agree": 2, "disagree": 0, "too_close_to_tell": 13}, "mean_difference": -0.667, "mean_absolute_difference_as_percent_of_the_mean_size": 23.4, "mean_absolute_difference_in_changes_between_members_as_percent_of_their_mean_size": null}, "HSE06, relaxed against r²SCAN": {"on_each_member's_sign": {"agree": 2, "disagree": 0, "too_close_to_tell": 2}, "on_each_pair's_order": {"agree": 0, "disagree": 0, "too_close_to_tell": 6}, "mean_difference": 0.0, "mean_absolute_difference_as_percent_of_the_mean_size": 4.0, "mean_absolute_difference_in_changes_between_members_as_percent_of_their_mean_size": null}}}]}